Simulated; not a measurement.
{"material": "Ni in Ta at 700 K", "family": "solutes at the grain boundaries of liners, plugs and other chip metals", "design": {"metal": "Ta", "solute": "Ni", "kelvin": 700}, "subject": "A solute's segregation to high-angle grain boundaries of a metal", "method": "The DFT code: r²SCAN with PAW at 420 eV and Gaussian smearing of 0.2 eV, extrapolated to none, with spin where the host is Co, and a starting spin on solutes that may keep one. One solute lies in a crystal of 96 to 128 atoms, or at one of three high-angle boundaries in a periodic bicrystal of 80 to 112. The learned potential PET-OMat (or PET-MAD, for Ti, and for O and F in Co, Mo and W) picks up to four sites at each, and DFT relaxes them. The boundaries' widths, the harmonic vibrations and the thermal expansion come from such a potential. White and Coghlan's isotherm combines the sites. Each energy is corrected, from DFT's stress, for the strain that the cell would release if the grain could swell or the boundary widen. The boundary's stiffness is the potential's.", "check_against_measurements": {"summary": "No usable free energy of one solute was found measured in any of these metals, so the checks are on others. On fourteen pairs in Cu, Ni, Al, Pt and Nb, the change between two solutes was 0.28 eV off, against 0.46 for predicting no change, and on ten in Fe it was 0.55 against 0.35, mostly since P and S were 1.1 and 0.7 eV too strong, with nearly every large change in the right direction. The measured values were about 0.6 of ours, so the error grows with the strength. Four pairs in hcp metals were checked, which is too few for a verdict. Ca and Y in Mg (−0.37 and −0.25 eV) were near the −0.32 and −0.27 that we derived from single boundaries' profiles (Mouhib 2024, whose own value from the peak is about −0.16, and Robson 2016). Co and Cr in Zr were too strong by 1.2 and 0.5 eV, against tracer diffusion's −0.07 and 0 (Corvalán Moya 2007), and the cause is unchecked. In an as-grown Ru film, which needn't be at equilibrium, one impurity that segregates in our calculation wasn't enriched at the boundaries (Wang and co-workers). Nothing checks the deepest site or the added volume, and the clean boundaries' energies, which the reports print, failed a check against hot metals, by threefold in W and Mo.", "properties": {"free energy of segregation to the boundaries": {"bar": "unchecked", "least_change_taken_as_resolved": "0.7 eV"}}, "failed": {"a clean boundary's energy": "an error in a change of 0.60 in the logarithm, against a bar of 0.30 and 0.50 for predicting no change"}}, "limits": "Three ordered boundaries stand for a polycrystal's. The sites fill independently, so solutes neither attract nor repel one another, beyond their own images 5 to 10 Å away. Whether the solute would dissolve or precipitate isn't tested. A site is set aside if the boundary rebuilds around it and stays so without the solute. In the small cell one grain can slide about 1 Å towards a solute. Such sites are kept, and their number is rough. A solute with no preference comes out near −0.05 eV, since the sites that are counted can make several monolayers. The boundaries in Ti, hcp Co and Au include twins or other boundaries of low energy, since some that are more general rebuild in the potential. r²SCAN in the DFT code gives hcp Co a fault of −75 mJ/m², against a measured 27 (Korner 1983), and magnetises Pd, which is held nonmagnetic here. The causes are unchecked. A solute with spin starts from one state in each cell, and no lower one is sought. In test cells of non-magnetic metals, of which only Cu's had a grain boundary, other starts lowered none by more than 0.13 eV, except Co in Au (0.7 eV). At the twist boundaries of Ti and hcp Co, the k-mesh lacks some of the cell's symmetry along its long axis, which the DFT code may warn of. The effect wasn't measured.", "values": [{"property": "volume that one dissolved atom adds", "value": -7.49, "unit": "Å³"}, {"property": "free energy of segregation to the boundaries", "value": -1.428, "unit": "eV"}, {"property": "segregation energy at the deepest site that was calculated", "value": -1.38, "unit": "eV"}], "free_energy_of_segregation_eV_by_kelvin": {"400": -1.396, "500": -1.407, "600": -1.417, "700": -1.428, "800": -1.439, "900": -1.45}, "report": "Ta is bcc here, with a = 3.305 Å and a bulk modulus of 202 GPa.\nIn the grain, Ni (in place of one Ta, 14 neighbours at 2.81–3.33 Å and the next at 4.66) changes the volume by -7.49 Å³, or -41% of one Ta atom's. The learned potential PET-OMat relaxed that cell, and r²SCAN's forces on it were too small to ask for a further step.\nThe energy to move one Ni from the grain to each site, without vibrations, so that a negative one attracts it. The learned potential PET-OMat picked and first relaxed these sites, and r²SCAN in the DFT code relaxed them further wherever its forces asked for that. A site's number names a place in that clean boundary, and is the same for every solute in this metal. Its count can take in other sites that are nearly alike.\n  Σ11(332) tilt, clean 1.24 J/m² at 0 K:\n    -0.80 eV, counted as 15.6 sites/nm² (in place of one Ta, 0.1 Å from site 1, with like sites only 3.05 Å apart, 12 neighbours at 2.55–3.32 Å and the next at 4.32)\n    -0.62 eV, counted as 15.6 sites/nm² (interstitial, 10 neighbours at 2.38–3.20 Å and the next at 3.53)\n  Σ5(310) tilt, clean 1.55 J/m² at 0 K:\n    -1.38 eV, counted as 11.6 sites/nm² (interstitial, with like sites only 2.83 Å apart, 9 neighbours at 2.35–3.01 Å and the next at 3.35)\n    -0.74 eV, counted as 11.6 sites/nm² (in place of one Ta, 0.4 Å from site 2, 10 neighbours at 2.50–3.09 Å and the next at 3.53)\n  Σ5(210) tilt, clean 1.50 J/m² at 0 K:\n    -1.28 eV, counted as 4.1 sites/nm² (interstitial, 9 neighbours at 2.41–2.84 Å and the next at 3.36)\n    -0.79 eV, counted as 4.1 sites/nm² (in place of one Ta, 0.1 Å from site 2, 12 neighbours at 2.62–3.33 Å and the next at 4.39)\n    -0.73 eV, counted as 8.2 sites/nm² (in place of one Ta, 0.3 Å from site 4, 12 neighbours at 2.60–3.30 Å and the next at 4.09)\nTo the three boundaries together, at 700 K and a quarter of a monolayer, the free energy of segregation is -1.43 eV. It would be -1.26 without the vibrations and thermal expansion, which are the learned potential's, on the structures that it relaxed.\nThe isotherm gives every solute a lone atom's energy, even on neighbouring sites. If only every second one could fill where like sites are marked as close, and no site but those listed, the free energy would be -1.28 eV.", "cells": [{"cell": "clean grain", "k_mesh": [4, 4, 4], "energy_eV": -1272872.4726593425, "stress_GPa": [[-0.051, 0.0, -0.0], [0.0, -0.051, 0.0], [-0.0, 0.0, -0.051]], "total_site_moment_bohr_magnetons": 0.0, "start_made_by": "the ideal lattice", "start_angstrom": {"symbols": ["Ta", "Ta", "Ta", "Ta", "Ta", "Ta", "Ta", "Ta", "Ta", "Ta", "Ta", "Ta", "Ta", "Ta", "Ta", "Ta", "Ta", "Ta", "Ta", "Ta", "Ta", "Ta", "Ta", "Ta", "Ta", "Ta", "Ta", "Ta", "Ta", "Ta", "Ta", "Ta", "Ta", "Ta", "Ta", "Ta", "Ta", "Ta", "Ta", "Ta", "Ta", "Ta", "Ta", "Ta", "Ta", "Ta", "Ta", "Ta", "Ta", "Ta", "Ta", "Ta", "Ta", "Ta", "Ta", "Ta", "Ta", "Ta", "Ta", "Ta", "Ta", "Ta", "Ta", "Ta", "Ta", "Ta", "Ta", "Ta", "Ta", "Ta", "Ta", "Ta", "Ta", "Ta", "Ta", "Ta", "Ta", "Ta", "Ta", "Ta", "Ta", "Ta", "Ta", "Ta", "Ta", "Ta", "Ta", "Ta", "Ta", "Ta", "Ta", "Ta", "Ta", "Ta", "Ta", "Ta", "Ta", "Ta", "Ta", "Ta", "Ta", "Ta", "Ta", "Ta", "Ta", "Ta", "Ta", "Ta", "Ta", "Ta", "Ta", "Ta", "Ta", "Ta", "Ta", "Ta", "Ta", "Ta", "Ta", "Ta", "Ta", "Ta", "Ta", "Ta", "Ta", "Ta", "Ta", "Ta"], "cell": [[13.2208, 0.0, 0.0], [0.0, 13.2208, 0.0], [0.0, 0.0, 13.2208]], "positions": [[0.0, 0.0, 0.0], [1.6526, 1.6526, 1.6526], [0.0, 0.0, 3.3052], [1.6526, 1.6526, 4.9578], [0.0, 0.0, 6.6104], [1.6526, 1.6526, 8.263], [0.0, 0.0, 9.9156], [1.6526, 1.6526, 11.5682], [0.0, 3.3052, 0.0], [1.6526, 4.9578, 1.6526], [0.0, 3.3052, 3.3052], [1.6526, 4.9578, 4.9578], [0.0, 3.3052, 6.6104], [1.6526, 4.9578, 8.263], [0.0, 3.3052, 9.9156], [1.6526, 4.9578, 11.5682], [0.0, 6.6104, 0.0], [1.6526, 8.263, 1.6526], [0.0, 6.6104, 3.3052], [1.6526, 8.263, 4.9578], [0.0, 6.6104, 6.6104], [1.6526, 8.263, 8.263], [0.0, 6.6104, 9.9156], [1.6526, 8.263, 11.5682], [0.0, 9.9156, 0.0], [1.6526, 11.5682, 1.6526], [0.0, 9.9156, 3.3052], [1.6526, 11.5682, 4.9578], [0.0, 9.9156, 6.6104], [1.6526, 11.5682, 8.263], [0.0, 9.9156, 9.9156], [1.6526, 11.5682, 11.5682], [3.3052, 0.0, 0.0], [4.9578, 1.6526, 1.6526], [3.3052, 0.0, 3.3052], [4.9578, 1.6526, 4.9578], [3.3052, 0.0, 6.6104], [4.9578, 1.6526, 8.263], [3.3052, 0.0, 9.9156], [4.9578, 1.6526, 11.5682], [3.3052, 3.3052, 0.0], [4.9578, 4.9578, 1.6526], [3.3052, 3.3052, 3.3052], [4.9578, 4.9578, 4.9578], [3.3052, 3.3052, 6.6104], [4.9578, 4.9578, 8.263], [3.3052, 3.3052, 9.9156], [4.9578, 4.9578, 11.5682], [3.3052, 6.6104, 0.0], [4.9578, 8.263, 1.6526], [3.3052, 6.6104, 3.3052], [4.9578, 8.263, 4.9578], [3.3052, 6.6104, 6.6104], [4.9578, 8.263, 8.263], [3.3052, 6.6104, 9.9156], [4.9578, 8.263, 11.5682], [3.3052, 9.9156, 0.0], [4.9578, 11.5682, 1.6526], [3.3052, 9.9156, 3.3052], [4.9578, 11.5682, 4.9578], [3.3052, 9.9156, 6.6104], [4.9578, 11.5682, 8.263], [3.3052, 9.9156, 9.9156], [4.9578, 11.5682, 11.5682], [6.6104, 0.0, 0.0], [8.263, 1.6526, 1.6526], [6.6104, 0.0, 3.3052], [8.263, 1.6526, 4.9578], [6.6104, 0.0, 6.6104], [8.263, 1.6526, 8.263], [6.6104, 0.0, 9.9156], [8.263, 1.6526, 11.5682], [6.6104, 3.3052, 0.0], [8.263, 4.9578, 1.6526], [6.6104, 3.3052, 3.3052], [8.263, 4.9578, 4.9578], [6.6104, 3.3052, 6.6104], [8.263, 4.9578, 8.263], [6.6104, 3.3052, 9.9156], [8.263, 4.9578, 11.5682], [6.6104, 6.6104, 0.0], [8.263, 8.263, 1.6526], [6.6104, 6.6104, 3.3052], [8.263, 8.263, 4.9578], [6.6104, 6.6104, 6.6104], [8.263, 8.263, 8.263], [6.6104, 6.6104, 9.9156], [8.263, 8.263, 11.5682], [6.6104, 9.9156, 0.0], [8.263, 11.5682, 1.6526], [6.6104, 9.9156, 3.3052], [8.263, 11.5682, 4.9578], [6.6104, 9.9156, 6.6104], [8.263, 11.5682, 8.263], [6.6104, 9.9156, 9.9156], [8.263, 11.5682, 11.5682], [9.9156, 0.0, 0.0], [11.5682, 1.6526, 1.6526], [9.9156, 0.0, 3.3052], [11.5682, 1.6526, 4.9578], [9.9156, 0.0, 6.6104], [11.5682, 1.6526, 8.263], [9.9156, 0.0, 9.9156], [11.5682, 1.6526, 11.5682], [9.9156, 3.3052, 0.0], [11.5682, 4.9578, 1.6526], [9.9156, 3.3052, 3.3052], [11.5682, 4.9578, 4.9578], [9.9156, 3.3052, 6.6104], [11.5682, 4.9578, 8.263], [9.9156, 3.3052, 9.9156], [11.5682, 4.9578, 11.5682], [9.9156, 6.6104, 0.0], [11.5682, 8.263, 1.6526], [9.9156, 6.6104, 3.3052], [11.5682, 8.263, 4.9578], [9.9156, 6.6104, 6.6104], [11.5682, 8.263, 8.263], [9.9156, 6.6104, 9.9156], [11.5682, 8.263, 11.5682], [9.9156, 9.9156, 0.0], [11.5682, 11.5682, 1.6526], [9.9156, 9.9156, 3.3052], [11.5682, 11.5682, 4.9578], [9.9156, 9.9156, 6.6104], [11.5682, 11.5682, 8.263], [9.9156, 9.9156, 9.9156], [11.5682, 11.5682, 11.5682]]}, "relaxed_by_dft_angstrom": {"symbols": ["Ta", "Ta", "Ta", "Ta", "Ta", "Ta", "Ta", "Ta", "Ta", "Ta", "Ta", "Ta", "Ta", "Ta", "Ta", "Ta", "Ta", "Ta", "Ta", "Ta", "Ta", "Ta", "Ta", "Ta", "Ta", "Ta", "Ta", "Ta", "Ta", "Ta", "Ta", "Ta", "Ta", "Ta", "Ta", "Ta", "Ta", "Ta", "Ta", "Ta", "Ta", "Ta", "Ta", "Ta", "Ta", "Ta", "Ta", "Ta", "Ta", "Ta", "Ta", "Ta", "Ta", "Ta", "Ta", "Ta", "Ta", "Ta", "Ta", "Ta", "Ta", "Ta", "Ta", "Ta", "Ta", "Ta", "Ta", "Ta", "Ta", "Ta", "Ta", "Ta", "Ta", "Ta", "Ta", "Ta", "Ta", "Ta", "Ta", "Ta", "Ta", "Ta", "Ta", "Ta", "Ta", "Ta", "Ta", "Ta", "Ta", "Ta", "Ta", "Ta", "Ta", "Ta", "Ta", "Ta", "Ta", "Ta", "Ta", "Ta", "Ta", "Ta", "Ta", "Ta", "Ta", "Ta", "Ta", "Ta", "Ta", "Ta", "Ta", "Ta", "Ta", "Ta", "Ta", "Ta", "Ta", "Ta", "Ta", "Ta", "Ta", "Ta", "Ta", "Ta", "Ta", "Ta", "Ta", "Ta"], "cell": [[13.2208, 0.0, 0.0], [0.0, 13.2208, 0.0], [0.0, 0.0, 13.2208]], "positions": [[-0.0, -0.0, -0.0], [1.6526, 1.6526, 1.6526], [-0.0, -0.0, 3.3052], [1.6526, 1.6526, 4.9578], [-0.0, -0.0, 6.6104], [1.6526, 1.6526, 8.263], [-0.0, -0.0, 9.9156], [1.6526, 1.6526, 11.5682], [-0.0, 3.3052, -0.0], [1.6526, 4.9578, 1.6526], [-0.0, 3.3052, 3.3052], [1.6526, 4.9578, 4.9578], [-0.0, 3.3052, 6.6104], [1.6526, 4.9578, 8.263], [-0.0, 3.3052, 9.9156], [1.6526, 4.9578, 11.5682], [-0.0, 6.6104, -0.0], [1.6526, 8.263, 1.6526], [-0.0, 6.6104, 3.3052], [1.6526, 8.263, 4.9578], [-0.0, 6.6104, 6.6104], [1.6526, 8.263, 8.263], [-0.0, 6.6104, 9.9156], [1.6526, 8.263, 11.5682], [-0.0, 9.9156, -0.0], [1.6526, 11.5682, 1.6526], [-0.0, 9.9156, 3.3052], [1.6526, 11.5682, 4.9578], [-0.0, 9.9156, 6.6104], [1.6526, 11.5682, 8.263], [-0.0, 9.9156, 9.9156], [1.6526, 11.5682, 11.5682], [3.3052, -0.0, -0.0], [4.9578, 1.6526, 1.6526], [3.3052, -0.0, 3.3052], [4.9578, 1.6526, 4.9578], [3.3052, -0.0, 6.6104], [4.9578, 1.6526, 8.263], [3.3052, -0.0, 9.9156], [4.9578, 1.6526, 11.5682], [3.3052, 3.3052, -0.0], [4.9578, 4.9578, 1.6526], [3.3052, 3.3052, 3.3052], [4.9578, 4.9578, 4.9578], [3.3052, 3.3052, 6.6104], [4.9578, 4.9578, 8.263], [3.3052, 3.3052, 9.9156], [4.9578, 4.9578, 11.5682], [3.3052, 6.6104, -0.0], [4.9578, 8.263, 1.6526], [3.3052, 6.6104, 3.3052], [4.9578, 8.263, 4.9578], [3.3052, 6.6104, 6.6104], [4.9578, 8.263, 8.263], [3.3052, 6.6104, 9.9156], [4.9578, 8.263, 11.5682], [3.3052, 9.9156, -0.0], [4.9578, 11.5682, 1.6526], [3.3052, 9.9156, 3.3052], [4.9578, 11.5682, 4.9578], [3.3052, 9.9156, 6.6104], [4.9578, 11.5682, 8.263], [3.3052, 9.9156, 9.9156], [4.9578, 11.5682, 11.5682], [6.6104, -0.0, -0.0], [8.263, 1.6526, 1.6526], [6.6104, -0.0, 3.3052], [8.263, 1.6526, 4.9578], [6.6104, -0.0, 6.6104], [8.263, 1.6526, 8.263], [6.6104, -0.0, 9.9156], [8.263, 1.6526, 11.5682], [6.6104, 3.3052, -0.0], [8.263, 4.9578, 1.6526], [6.6104, 3.3052, 3.3052], [8.263, 4.9578, 4.9578], [6.6104, 3.3052, 6.6104], [8.263, 4.9578, 8.263], [6.6104, 3.3052, 9.9156], [8.263, 4.9578, 11.5682], [6.6104, 6.6104, -0.0], [8.263, 8.263, 1.6526], [6.6104, 6.6104, 3.3052], [8.263, 8.263, 4.9578], [6.6104, 6.6104, 6.6104], [8.263, 8.263, 8.263], [6.6104, 6.6104, 9.9156], [8.263, 8.263, 11.5682], [6.6104, 9.9156, -0.0], [8.263, 11.5682, 1.6526], [6.6104, 9.9156, 3.3052], [8.263, 11.5682, 4.9578], [6.6104, 9.9156, 6.6104], [8.263, 11.5682, 8.263], [6.6104, 9.9156, 9.9156], [8.263, 11.5682, 11.5682], [9.9156, -0.0, -0.0], [11.5682, 1.6526, 1.6526], [9.9156, -0.0, 3.3052], [11.5682, 1.6526, 4.9578], [9.9156, -0.0, 6.6104], [11.5682, 1.6526, 8.263], [9.9156, -0.0, 9.9156], [11.5682, 1.6526, 11.5682], [9.9156, 3.3052, -0.0], [11.5682, 4.9578, 1.6526], [9.9156, 3.3052, 3.3052], [11.5682, 4.9578, 4.9578], [9.9156, 3.3052, 6.6104], [11.5682, 4.9578, 8.263], [9.9156, 3.3052, 9.9156], [11.5682, 4.9578, 11.5682], [9.9156, 6.6104, -0.0], [11.5682, 8.263, 1.6526], [9.9156, 6.6104, 3.3052], [11.5682, 8.263, 4.9578], [9.9156, 6.6104, 6.6104], [11.5682, 8.263, 8.263], [9.9156, 6.6104, 9.9156], [11.5682, 8.263, 11.5682], [9.9156, 9.9156, -0.0], [11.5682, 11.5682, 1.6526], [9.9156, 9.9156, 3.3052], [11.5682, 11.5682, 4.9578], [9.9156, 9.9156, 6.6104], [11.5682, 11.5682, 8.263], [9.9156, 9.9156, 9.9156], [11.5682, 11.5682, 11.5682]]}}, {"cell": "grain with one Ni", "site": "in place of one Ta, 14 neighbours at 2.81–3.33 Å and the next at 4.66", "energy_from_the_grain_eV": 0.0, "k_mesh": [4, 4, 4], "energy_eV": -1268773.3742873908, "stress_GPa": [[0.6047, -0.0, 0.0], [-0.0, 0.6047, -0.0], [0.0, -0.0, 0.6047]], "total_site_moment_bohr_magnetons": 0.0, "start_made_by": "relaxation in the learned potential PET-OMat", "start_angstrom": {"symbols": ["Ni", "Ta", "Ta", "Ta", "Ta", "Ta", "Ta", "Ta", "Ta", "Ta", "Ta", "Ta", "Ta", "Ta", "Ta", "Ta", "Ta", "Ta", "Ta", "Ta", "Ta", "Ta", "Ta", "Ta", "Ta", "Ta", "Ta", "Ta", "Ta", "Ta", "Ta", "Ta", "Ta", "Ta", "Ta", "Ta", "Ta", "Ta", "Ta", "Ta", "Ta", "Ta", "Ta", "Ta", "Ta", "Ta", "Ta", "Ta", "Ta", "Ta", "Ta", "Ta", "Ta", "Ta", "Ta", "Ta", "Ta", "Ta", "Ta", "Ta", "Ta", "Ta", "Ta", "Ta", "Ta", "Ta", "Ta", "Ta", "Ta", "Ta", "Ta", "Ta", "Ta", "Ta", "Ta", "Ta", "Ta", "Ta", "Ta", "Ta", "Ta", "Ta", "Ta", "Ta", "Ta", "Ta", "Ta", "Ta", "Ta", "Ta", "Ta", "Ta", "Ta", "Ta", "Ta", "Ta", "Ta", "Ta", "Ta", "Ta", "Ta", "Ta", "Ta", "Ta", "Ta", "Ta", "Ta", "Ta", "Ta", "Ta", "Ta", "Ta", "Ta", "Ta", "Ta", "Ta", "Ta", "Ta", "Ta", "Ta", "Ta", "Ta", "Ta", "Ta", "Ta", "Ta", "Ta", "Ta"], "cell": [[13.2208, 0.0, 0.0], [0.0, 13.2208, 0.0], [0.0, 0.0, 13.2208]], "positions": [[0.000457, 0.001355, 0.004553], [1.624265, 1.625163, 1.62836], [0.000457, 0.001355, 3.330177], [1.652421, 1.653319, 4.945101], [0.000457, 0.001355, 6.614953], [1.652421, 1.653319, 8.284804], [0.000457, 0.001355, 9.899729], [1.624265, 1.625163, 11.601545], [0.000457, 3.326979, 0.004553], [1.652421, 4.941904, 1.656517], [0.000457, 3.295151, 3.298349], [1.652595, 4.96006, 4.963257], [0.000457, 3.298769, 6.614953], [1.652595, 4.96006, 8.266648], [0.000457, 3.295151, 9.931557], [1.652421, 4.941904, 11.573389], [0.000457, 6.611755, 0.004553], [1.652421, 8.281607, 1.656517], [0.000457, 6.611755, 3.301966], [1.652595, 8.263451, 4.963257], [0.000457, 6.611755, 6.614953], [1.652595, 8.263451, 8.266648], [0.000457, 6.611755, 9.92794], [1.652421, 8.281607, 11.573389], [0.000457, 9.896531, 0.004553], [1.624265, 11.598348, 1.62836], [0.000457, 9.92836, 3.298349], [1.652421, 11.570192, 4.945101], [0.000457, 9.924742, 6.614953], [1.652421, 11.570192, 8.284804], [0.000457, 9.92836, 9.931557], [1.624265, 11.598348, 11.601545], [3.326081, 0.001355, 0.004553], [4.941006, 1.653319, 1.656517], [3.294253, 0.001355, 3.298349], [4.959162, 1.653493, 4.963257], [3.29787, 0.001355, 6.614953], [4.959162, 1.653493, 8.266648], [3.294253, 0.001355, 9.931557], [4.941006, 1.653319, 11.573389], [3.294253, 3.295151, 0.004553], [4.959162, 4.96006, 1.65669], [3.295854, 3.296752, 3.299949], [4.956733, 4.957631, 4.960829], [3.300527, 3.301425, 6.614953], [4.956733, 4.957631, 8.269077], [3.295854, 3.296752, 9.929956], [4.959162, 4.96006, 11.573215], [3.29787, 6.611755, 0.004553], [4.959162, 8.263451, 1.65669], [3.300527, 6.611755, 3.304622], [4.956733, 8.265879, 4.960829], [3.309725, 6.611755, 6.614953], [4.956733, 8.265879, 8.269077], [3.300527, 6.611755, 9.925283], [4.959162, 8.263451, 11.573215], [3.294253, 9.92836, 0.004553], [4.941006, 11.570192, 1.656517], [3.295854, 9.926759, 3.299949], [4.959162, 11.570018, 4.963257], [3.300527, 9.922086, 6.614953], [4.959162, 11.570018, 8.266648], [3.295854, 9.926759, 9.929956], [4.941006, 11.570192, 11.573389], [6.610857, 0.001355, 0.004553], [8.280709, 1.653319, 1.656517], [6.610857, 0.001355, 3.301966], [8.262553, 1.653493, 4.963257], [6.610857, 0.001355, 6.614953], [8.262553, 1.653493, 8.266648], [6.610857, 0.001355, 9.92794], [8.280709, 1.653319, 11.573389], [6.610857, 3.298769, 0.004553], [8.262553, 4.96006, 1.65669], [6.610857, 3.301425, 3.304622], [8.264981, 4.957631, 4.960829], [6.610857, 3.310623, 6.614953], [8.264981, 4.957631, 8.269077], [6.610857, 3.301425, 9.925283], [8.262553, 4.96006, 11.573215], [6.610857, 6.611755, 0.004553], [8.262553, 8.263451, 1.65669], [6.610857, 6.611755, 3.313821], [8.264981, 8.265879, 4.960829], [6.610857, 6.611755, 6.614953], [8.264981, 8.265879, 8.269077], [6.610857, 6.611755, 9.916085], [8.262553, 8.263451, 11.573215], [6.610857, 9.924742, 0.004553], [8.280709, 11.570192, 1.656517], [6.610857, 9.922086, 3.304622], [8.262553, 11.570018, 4.963257], [6.610857, 9.912888, 6.614953], [8.262553, 11.570018, 8.266648], [6.610857, 9.922086, 9.925283], [8.280709, 11.570192, 11.573389], [9.895633, 0.001355, 0.004553], [11.59745, 1.625163, 1.62836], [9.927461, 0.001355, 3.298349], [11.569293, 1.653319, 4.945101], [9.923844, 0.001355, 6.614953], [11.569293, 1.653319, 8.284804], [9.927461, 0.001355, 9.931557], [11.59745, 1.625163, 11.601545], [9.927461, 3.295151, 0.004553], [11.569293, 4.941904, 1.656517], [9.925861, 3.296752, 3.299949], [11.56912, 4.96006, 4.963257], [9.921188, 3.301425, 6.614953], [11.56912, 4.96006, 8.266648], [9.925861, 3.296752, 9.929956], [11.569293, 4.941904, 11.573389], [9.923844, 6.611755, 0.004553], [11.569293, 8.281607, 1.656517], [9.921188, 6.611755, 3.304622], [11.56912, 8.263451, 4.963257], [9.911989, 6.611755, 6.614953], [11.56912, 8.263451, 8.266648], [9.921188, 6.611755, 9.925283], [11.569293, 8.281607, 11.573389], [9.927461, 9.92836, 0.004553], [11.59745, 11.598348, 1.62836], [9.925861, 9.926759, 3.299949], [11.569293, 11.570192, 4.945101], [9.921188, 9.922086, 6.614953], [11.569293, 11.570192, 8.284804], [9.925861, 9.926759, 9.929956], [11.59745, 11.598348, 11.601545]]}, "relaxed_by_dft_angstrom": {"symbols": ["Ni", "Ta", "Ta", "Ta", "Ta", "Ta", "Ta", "Ta", "Ta", "Ta", "Ta", "Ta", "Ta", "Ta", "Ta", "Ta", "Ta", "Ta", "Ta", "Ta", "Ta", "Ta", "Ta", "Ta", "Ta", "Ta", "Ta", "Ta", "Ta", "Ta", "Ta", "Ta", "Ta", "Ta", "Ta", "Ta", "Ta", "Ta", "Ta", "Ta", "Ta", "Ta", "Ta", "Ta", "Ta", "Ta", "Ta", "Ta", "Ta", "Ta", "Ta", "Ta", "Ta", "Ta", "Ta", "Ta", "Ta", "Ta", "Ta", "Ta", "Ta", "Ta", "Ta", "Ta", "Ta", "Ta", "Ta", "Ta", "Ta", "Ta", "Ta", "Ta", "Ta", "Ta", "Ta", "Ta", "Ta", "Ta", "Ta", "Ta", "Ta", "Ta", "Ta", "Ta", "Ta", "Ta", "Ta", "Ta", "Ta", "Ta", "Ta", "Ta", "Ta", "Ta", "Ta", "Ta", "Ta", "Ta", "Ta", "Ta", "Ta", "Ta", "Ta", "Ta", "Ta", "Ta", "Ta", "Ta", "Ta", "Ta", "Ta", "Ta", "Ta", "Ta", "Ta", "Ta", "Ta", "Ta", "Ta", "Ta", "Ta", "Ta", "Ta", "Ta", "Ta", "Ta", "Ta", "Ta"], "cell": [[13.2208, 0.0, 0.0], [0.0, 13.2208, 0.0], [0.0, 0.0, 13.2208]], "positions": [[0.000457, 0.001355, 0.004553], [1.624265, 1.625163, 1.62836], [0.000457, 0.001355, 3.330177], [1.652421, 1.653319, 4.945101], [0.000457, 0.001355, 6.614953], [1.652421, 1.653319, 8.284804], [0.000457, 0.001355, 9.899729], [1.624265, 1.625163, 11.601545], [0.000457, 3.326979, 0.004553], [1.652421, 4.941904, 1.656517], [0.000457, 3.295151, 3.298349], [1.652595, 4.96006, 4.963257], [0.000457, 3.298769, 6.614953], [1.652595, 4.96006, 8.266648], [0.000457, 3.295151, 9.931557], [1.652421, 4.941904, 11.573389], [0.000457, 6.611755, 0.004553], [1.652421, 8.281607, 1.656517], [0.000457, 6.611755, 3.301966], [1.652595, 8.263451, 4.963257], [0.000457, 6.611755, 6.614953], [1.652595, 8.263451, 8.266648], [0.000457, 6.611755, 9.92794], [1.652421, 8.281607, 11.573389], [0.000457, 9.896531, 0.004553], [1.624265, 11.598348, 1.62836], [0.000457, 9.92836, 3.298349], [1.652421, 11.570192, 4.945101], [0.000457, 9.924742, 6.614953], [1.652421, 11.570192, 8.284804], [0.000457, 9.92836, 9.931557], [1.624265, 11.598348, 11.601545], [3.326081, 0.001355, 0.004553], [4.941006, 1.653319, 1.656517], [3.294253, 0.001355, 3.298349], [4.959162, 1.653493, 4.963257], [3.29787, 0.001355, 6.614953], [4.959162, 1.653493, 8.266648], [3.294253, 0.001355, 9.931557], [4.941006, 1.653319, 11.573389], [3.294253, 3.295151, 0.004553], [4.959162, 4.96006, 1.65669], [3.295854, 3.296752, 3.299949], [4.956733, 4.957631, 4.960829], [3.300527, 3.301425, 6.614953], [4.956733, 4.957631, 8.269077], [3.295854, 3.296752, 9.929956], [4.959162, 4.96006, 11.573215], [3.29787, 6.611755, 0.004553], [4.959162, 8.263451, 1.65669], [3.300527, 6.611755, 3.304622], [4.956733, 8.265879, 4.960829], [3.309725, 6.611755, 6.614953], [4.956733, 8.265879, 8.269077], [3.300527, 6.611755, 9.925283], [4.959162, 8.263451, 11.573215], [3.294253, 9.92836, 0.004553], [4.941006, 11.570192, 1.656517], [3.295854, 9.926759, 3.299949], [4.959162, 11.570018, 4.963257], [3.300527, 9.922086, 6.614953], [4.959162, 11.570018, 8.266648], [3.295854, 9.926759, 9.929956], [4.941006, 11.570192, 11.573389], [6.610857, 0.001355, 0.004553], [8.280709, 1.653319, 1.656517], [6.610857, 0.001355, 3.301966], [8.262553, 1.653493, 4.963257], [6.610857, 0.001355, 6.614953], [8.262553, 1.653493, 8.266648], [6.610857, 0.001355, 9.92794], [8.280709, 1.653319, 11.573389], [6.610857, 3.298769, 0.004553], [8.262553, 4.96006, 1.65669], [6.610857, 3.301425, 3.304622], [8.264981, 4.957631, 4.960829], [6.610857, 3.310623, 6.614953], [8.264981, 4.957631, 8.269077], [6.610857, 3.301425, 9.925283], [8.262553, 4.96006, 11.573215], [6.610857, 6.611755, 0.004553], [8.262553, 8.263451, 1.65669], [6.610857, 6.611755, 3.313821], [8.264981, 8.265879, 4.960829], [6.610857, 6.611755, 6.614953], [8.264981, 8.265879, 8.269077], [6.610857, 6.611755, 9.916085], [8.262553, 8.263451, 11.573215], [6.610857, 9.924742, 0.004553], [8.280709, 11.570192, 1.656517], [6.610857, 9.922086, 3.304622], [8.262553, 11.570018, 4.963257], [6.610857, 9.912888, 6.614953], [8.262553, 11.570018, 8.266648], [6.610857, 9.922086, 9.925283], [8.280709, 11.570192, 11.573389], [9.895633, 0.001355, 0.004553], [11.59745, 1.625163, 1.62836], [9.927461, 0.001355, 3.298349], [11.569293, 1.653319, 4.945101], [9.923844, 0.001355, 6.614953], [11.569293, 1.653319, 8.284804], [9.927461, 0.001355, 9.931557], [11.59745, 1.625163, 11.601545], [9.927461, 3.295151, 0.004553], [11.569293, 4.941904, 1.656517], [9.925861, 3.296752, 3.299949], [11.56912, 4.96006, 4.963257], [9.921188, 3.301425, 6.614953], [11.56912, 4.96006, 8.266648], [9.925861, 3.296752, 9.929956], [11.569293, 4.941904, 11.573389], [9.923844, 6.611755, 0.004553], [11.569293, 8.281607, 1.656517], [9.921188, 6.611755, 3.304622], [11.56912, 8.263451, 4.963257], [9.911989, 6.611755, 6.614953], [11.56912, 8.263451, 8.266648], [9.921188, 6.611755, 9.925283], [11.569293, 8.281607, 11.573389], [9.927461, 9.92836, 0.004553], [11.59745, 11.598348, 1.62836], [9.925861, 9.926759, 3.299949], [11.569293, 11.570192, 4.945101], [9.921188, 9.922086, 6.614953], [11.569293, 11.570192, 8.284804], [9.925861, 9.926759, 9.929956], [11.59745, 11.598348, 11.601545]]}}, {"cell": "clean Σ11(332) tilt boundary", "k_mesh": [4, 6, 1], "energy_eV": -795537.3763485311, "stress_GPa": [[-1.1712, 0.0, -0.0], [0.0, -0.2354, -0.0], [-0.0, -0.0, 0.5971]], "total_site_moment_bohr_magnetons": 0.0, "start_made_by": "relaxation in the learned potential PET-OMat", "start_angstrom": {"symbols": ["Ta", "Ta", "Ta", "Ta", "Ta", "Ta", "Ta", "Ta", "Ta", "Ta", "Ta", "Ta", "Ta", "Ta", "Ta", "Ta", "Ta", "Ta", "Ta", "Ta", "Ta", "Ta", "Ta", "Ta", "Ta", "Ta", "Ta", "Ta", "Ta", "Ta", "Ta", "Ta", "Ta", "Ta", "Ta", "Ta", "Ta", "Ta", "Ta", "Ta", "Ta", "Ta", "Ta", "Ta", "Ta", "Ta", "Ta", "Ta", "Ta", "Ta", "Ta", "Ta", "Ta", "Ta", "Ta", "Ta", "Ta", "Ta", "Ta", "Ta", "Ta", "Ta", "Ta", "Ta", "Ta", "Ta", "Ta", "Ta", "Ta", "Ta", "Ta", "Ta", "Ta", "Ta", "Ta", "Ta", "Ta", "Ta", "Ta", "Ta"], "cell": [[9.348517, -0.0, 0.0], [0.0, 5.481054, 0.0], [0.0, 0.0, 28.438871]], "positions": [[5.85317, 3.288017, 21.998238], [8.190299, 1.697845, 22.157247], [5.85317, 0.303761, 23.309575], [8.190299, 4.204985, 23.75922], [5.85317, 2.772866, 24.645534], [8.190299, 1.244891, 25.220324], [5.85317, 5.255271, 26.006333], [8.190299, 3.755041, 26.669525], [5.85317, 2.259734, 27.398179], [8.190299, 0.774273, 28.089296], [1.178911, 4.753083, 0.368578], [3.51604, 3.267622, 1.059695], [1.178911, 1.772315, 1.788349], [3.51604, 0.272085, 2.45154], [1.178911, 4.282465, 3.23755], [3.51604, 2.75449, 3.81234], [1.178911, 1.322371, 4.698653], [3.51604, 5.223596, 5.148298], [1.178911, 3.829511, 6.300626], [3.51604, 2.239339, 6.459635], [5.85317, 0.54749, 20.679071], [3.51604, 4.438372, 20.520062], [5.85317, 3.044288, 19.367734], [3.51604, 1.464458, 18.918089], [5.85317, 0.032339, 18.031776], [3.51604, 3.985418, 17.456985], [5.85317, 2.514744, 16.670976], [3.51604, 1.014514, 16.007784], [5.85317, 5.000261, 15.27913], [3.51604, 3.5148, 14.588013], [5.85317, 2.012556, 13.86986], [3.51604, 0.527095, 13.178743], [5.85317, 4.512842, 12.450089], [3.51604, 3.012612, 11.786898], [5.85317, 1.541938, 11.000888], [3.51604, 5.495017, 10.426098], [5.85317, 4.062898, 9.539785], [3.51604, 2.483068, 9.09014], [5.85317, 1.088984, 7.937812], [3.51604, 4.979866, 7.778803], [1.178911, 3.288017, 21.998238], [3.51604, 1.697845, 22.157247], [1.178911, 0.303761, 23.309575], [3.51604, 4.204985, 23.75922], [1.178911, 2.772866, 24.645534], [3.51604, 1.244891, 25.220324], [1.178911, 5.255271, 26.006333], [3.51604, 3.755041, 26.669525], [1.178911, 2.259734, 27.398179], [3.51604, 0.774273, 28.089296], [5.85317, 4.753083, 0.368578], [8.190299, 3.267622, 1.059695], [5.85317, 1.772315, 1.788349], [8.190299, 0.272085, 2.45154], [5.85317, 4.282465, 3.23755], [8.190299, 2.75449, 3.81234], [5.85317, 1.322371, 4.698653], [8.190299, 5.223596, 5.148298], [5.85317, 3.829511, 6.300626], [8.190299, 2.239339, 6.459635], [1.178911, 0.54749, 20.679071], [8.190299, 4.438372, 20.520062], [1.178911, 3.044288, 19.367734], [8.190299, 1.464458, 18.918089], [1.178911, 0.032339, 18.031776], [8.190299, 3.985418, 17.456985], [1.178911, 2.514744, 16.670976], [8.190299, 1.014514, 16.007784], [1.178911, 5.000261, 15.27913], [8.190299, 3.5148, 14.588013], [1.178911, 2.012556, 13.86986], [8.190299, 0.527095, 13.178743], [1.178911, 4.512842, 12.450089], [8.190299, 3.012612, 11.786898], [1.178911, 1.541938, 11.000888], [8.190299, 5.495017, 10.426098], [1.178911, 4.062898, 9.539785], [8.190299, 2.483068, 9.09014], [1.178911, 1.088984, 7.937812], [8.190299, 4.979866, 7.778803]]}, "relaxed_by_dft_angstrom": {"symbols": ["Ta", "Ta", "Ta", "Ta", "Ta", "Ta", "Ta", "Ta", "Ta", "Ta", "Ta", "Ta", "Ta", "Ta", "Ta", "Ta", "Ta", "Ta", "Ta", "Ta", "Ta", "Ta", "Ta", "Ta", "Ta", "Ta", "Ta", "Ta", "Ta", "Ta", "Ta", "Ta", "Ta", "Ta", "Ta", "Ta", "Ta", "Ta", "Ta", "Ta", "Ta", "Ta", "Ta", "Ta", "Ta", "Ta", "Ta", "Ta", "Ta", "Ta", "Ta", "Ta", "Ta", "Ta", "Ta", "Ta", "Ta", "Ta", "Ta", "Ta", "Ta", "Ta", "Ta", "Ta", "Ta", "Ta", "Ta", "Ta", "Ta", "Ta", "Ta", "Ta", "Ta", "Ta", "Ta", "Ta", "Ta", "Ta", "Ta", "Ta"], "cell": [[9.348517, 0.0, 0.0], [0.0, 5.481054, 0.0], [0.0, 0.0, 28.438871]], "positions": [[5.85317, 3.276907, 22.007312], [8.190299, 1.690925, 22.125969], [5.85317, 0.286751, 23.280063], [8.190299, 4.209502, 23.778379], [5.85317, 2.76092, 24.634595], [8.190299, 1.24872, 25.24678], [5.85317, 5.25203, 25.992654], [8.190299, 3.761861, 26.69059], [5.85317, 2.259478, 27.392755], [8.190299, 0.776285, 28.102519], [1.178911, 4.751072, 0.355355], [3.51604, 3.267878, 1.065118], [1.178911, 1.765496, 1.767283], [3.51604, 0.275326, 2.46522], [1.178911, 4.278636, 3.211094], [3.51604, 2.766436, 3.823278], [1.178911, 1.317854, 4.679494], [3.51604, 5.240605, 5.17781], [1.178911, 3.836431, 6.331905], [3.51604, 2.250449, 6.450561], [5.85317, 0.53638, 20.669997], [3.51604, 4.431452, 20.55134], [5.85317, 3.027278, 19.397246], [3.51604, 1.468975, 18.89893], [5.85317, 0.020393, 18.042714], [3.51604, 3.989247, 17.430529], [5.85317, 2.511503, 16.684655], [3.51604, 1.021334, 15.986719], [5.85317, 5.000005, 15.284554], [3.51604, 3.516812, 14.57479], [5.85317, 2.010545, 13.883083], [3.51604, 0.527351, 13.17332], [5.85317, 4.506023, 12.471155], [3.51604, 3.015853, 11.773218], [5.85317, 1.538109, 11.027344], [3.51604, 5.506963, 10.41516], [5.85317, 4.058381, 9.558944], [3.51604, 2.500078, 9.060628], [5.85317, 1.095904, 7.906533], [3.51604, 4.990976, 7.787877], [1.178911, 3.276907, 22.007312], [3.51604, 1.690925, 22.125969], [1.178911, 0.286751, 23.280063], [3.51604, 4.209502, 23.778379], [1.178911, 2.76092, 24.634595], [3.51604, 1.24872, 25.24678], [1.178911, 5.25203, 25.992654], [3.51604, 3.761861, 26.69059], [1.178911, 2.259478, 27.392755], [3.51604, 0.776285, 28.102519], [5.85317, 4.751072, 0.355355], [8.190299, 3.267878, 1.065118], [5.85317, 1.765496, 1.767283], [8.190299, 0.275326, 2.46522], [5.85317, 4.278636, 3.211094], [8.190299, 2.766436, 3.823278], [5.85317, 1.317854, 4.679494], [8.190299, 5.240605, 5.17781], [5.85317, 3.836431, 6.331905], [8.190299, 2.250449, 6.450561], [1.178911, 0.53638, 20.669997], [8.190299, 4.431452, 20.55134], [1.178911, 3.027278, 19.397246], [8.190299, 1.468975, 18.89893], [1.178911, 0.020393, 18.042714], [8.190299, 3.989247, 17.430529], [1.178911, 2.511503, 16.684655], [8.190299, 1.021334, 15.986719], [1.178911, 5.000005, 15.284554], [8.190299, 3.516812, 14.57479], [1.178911, 2.010545, 13.883083], [8.190299, 0.527351, 13.17332], [1.178911, 4.506023, 12.471155], [8.190299, 3.015853, 11.773218], [1.178911, 1.538109, 11.027344], [8.190299, 5.506963, 10.41516], [1.178911, 4.058381, 9.558944], [8.190299, 2.500078, 9.060628], [1.178911, 1.095904, 7.906533], [8.190299, 4.990976, 7.787877]]}}, {"cell": "Σ11(332) tilt boundary with one Ni", "site": "in place of one Ta, 0.1 Å from site 1, with like sites only 3.05 Å apart, 12 neighbours at 2.55–3.32 Å and the next at 4.32", "energy_from_the_grain_eV": -0.803, "k_mesh": [4, 6, 1], "energy_eV": -791439.0582844424, "stress_GPa": [[-0.0907, -0.0, -0.0], [-0.0, 0.94, -0.0842], [-0.0, -0.0842, 2.0561]], "total_site_moment_bohr_magnetons": 0.0, "start_made_by": "relaxation in the learned potential PET-OMat", "start_angstrom": {"symbols": ["Ta", "Ta", "Ta", "Ta", "Ta", "Ta", "Ta", "Ta", "Ta", "Ta", "Ta", "Ta", "Ta", "Ta", "Ta", "Ta", "Ta", "Ta", "Ta", "Ta", "Ta", "Ta", "Ta", "Ta", "Ta", "Ta", "Ta", "Ta", "Ta", "Ta", "Ta", "Ta", "Ta", "Ta", "Ta", "Ta", "Ta", "Ta", "Ta", "Ta", "Ta", "Ta", "Ta", "Ta", "Ta", "Ta", "Ta", "Ta", "Ta", "Ta", "Ta", "Ta", "Ta", "Ta", "Ta", "Ta", "Ta", "Ta", "Ta", "Ni", "Ta", "Ta", "Ta", "Ta", "Ta", "Ta", "Ta", "Ta", "Ta", "Ta", "Ta", "Ta", "Ta", "Ta", "Ta", "Ta", "Ta", "Ta", "Ta", "Ta"], "cell": [[9.348517, 0.0, 0.0], [0.0, 5.481054, 0.0], [0.0, 0.0, 28.438871]], "positions": [[5.857074, 3.248184, 21.998173], [8.193998, 1.657574, 22.187455], [5.856838, 0.24161, 23.276695], [8.193998, 4.170279, 23.813416], [5.857314, 2.714708, 24.64481], [8.193998, 1.210033, 25.282252], [5.858681, 5.205827, 26.01267], [8.193998, 3.719429, 26.727387], [5.85902, 2.212161, 27.425893], [8.193998, 0.730363, 28.141415], [1.181495, 4.704961, 0.394351], [3.519739, 3.214085, 1.098549], [1.17152, 1.723119, 1.818926], [3.519739, 0.218623, 2.494361], [1.162211, 4.217629, 3.276122], [3.519739, 2.700739, 3.840979], [1.177426, 1.259649, 4.748428], [3.519739, 5.19338, 5.19362], [1.065325, 3.764067, 6.407642], [3.519739, 2.285732, 6.438098], [5.85727, 0.573002, 20.654479], [3.519739, 4.463343, 20.597113], [5.857546, 3.081193, 19.378175], [3.519739, 1.512249, 18.907083], [5.858578, 0.071434, 18.023127], [3.519739, 4.030092, 17.425895], [5.858915, 2.559953, 16.663426], [3.519739, 1.065112, 15.973318], [5.860851, 5.048849, 15.262474], [3.519739, 3.563984, 14.554784], [5.862338, 2.059951, 13.856076], [3.519739, 0.575563, 13.151012], [5.864497, 4.555925, 12.444057], [3.519739, 3.067285, 11.747669], [5.873977, 1.592881, 11.002239], [3.519739, 5.563174, 10.389927], [5.880493, 4.093013, 9.53356], [3.519739, 2.544233, 9.030335], [5.860991, 1.146925, 7.924422], [3.519739, 5.040538, 7.774123], [1.182404, 3.248184, 21.998173], [3.519739, 1.656269, 22.189625], [1.182641, 0.24161, 23.276695], [3.519739, 4.168983, 23.812988], [1.182164, 2.714708, 24.64481], [3.519739, 1.207644, 25.282212], [1.180797, 5.205827, 26.01267], [3.519739, 3.71793, 26.72381], [1.180459, 2.212161, 27.425893], [3.519739, 0.726018, 28.137819], [5.857983, 4.704961, 0.394351], [8.193998, 3.213678, 1.114906], [5.867958, 1.723119, 1.818926], [8.193998, 0.2278, 2.511342], [5.877267, 4.217629, 3.276122], [8.193998, 2.711023, 3.905775], [5.862052, 1.259649, 4.748428], [8.193998, 5.224379, 5.170514], [5.974153, 3.764067, 6.407642], [8.193998, 2.142274, 6.392774], [1.182208, 0.573002, 20.654479], [8.193998, 4.46315, 20.591842], [1.181932, 3.081193, 19.378175], [8.193998, 1.51366, 18.904763], [1.1809, 0.071434, 18.023127], [8.193998, 4.031998, 17.42104], [1.180564, 2.559953, 16.663426], [8.193998, 1.068984, 15.967335], [1.178627, 5.048849, 15.262474], [8.193998, 3.568074, 14.540248], [1.17714, 2.059951, 13.856076], [8.193998, 0.584768, 13.129251], [1.174982, 4.555925, 12.444057], [8.193998, 3.070531, 11.697196], [1.165502, 1.592881, 11.002239], [8.193998, 5.584632, 10.330191], [1.158985, 4.093013, 9.53356], [8.193998, 2.582884, 8.887477], [1.178487, 1.146925, 7.924422], [8.193998, 5.097781, 7.73537]]}, "relaxed_by_dft_angstrom": {"symbols": ["Ta", "Ta", "Ta", "Ta", "Ta", "Ta", "Ta", "Ta", "Ta", "Ta", "Ta", "Ta", "Ta", "Ta", "Ta", "Ta", "Ta", "Ta", "Ta", "Ta", "Ta", "Ta", "Ta", "Ta", "Ta", "Ta", "Ta", "Ta", "Ta", "Ta", "Ta", "Ta", "Ta", "Ta", "Ta", "Ta", "Ta", "Ta", "Ta", "Ta", "Ta", "Ta", "Ta", "Ta", "Ta", "Ta", "Ta", "Ta", "Ta", "Ta", "Ta", "Ta", "Ta", "Ta", "Ta", "Ta", "Ta", "Ta", "Ta", "Ni", "Ta", "Ta", "Ta", "Ta", "Ta", "Ta", "Ta", "Ta", "Ta", "Ta", "Ta", "Ta", "Ta", "Ta", "Ta", "Ta", "Ta", "Ta", "Ta", "Ta"], "cell": [[9.348517, 0.0, 0.0], [0.0, 5.481054, 0.0], [0.0, 0.0, 28.438871]], "positions": [[5.858028, 3.265605, 22.005329], [8.193998, 1.674552, 22.170179], [5.85393, 0.25955, 23.286095], [8.193998, 4.180502, 23.814317], [5.855314, 2.72934, 24.650127], [8.193998, 1.221002, 25.278144], [5.85797, 5.217326, 26.020057], [8.193998, 3.732616, 26.723997], [5.855519, 2.227058, 27.432788], [8.193998, 0.743981, 28.131386], [1.18095, 4.718413, 0.401661], [3.519739, 3.224938, 1.116436], [1.173486, 1.736234, 1.836343], [3.519739, 0.22606, 2.504376], [1.163559, 4.221549, 3.293155], [3.519739, 2.699012, 3.863757], [1.166093, 1.256604, 4.769316], [3.519739, 5.204899, 5.188218], [1.050158, 3.775363, 6.363043], [3.519739, 2.351566, 6.467796], [5.8572, 0.56055, 20.664483], [3.519739, 4.451636, 20.583015], [5.857393, 3.060713, 19.383819], [3.519739, 1.4942, 18.896457], [5.857528, 0.05455, 18.027359], [3.519739, 4.020098, 17.416056], [5.857338, 2.547967, 16.664631], [3.519739, 1.059613, 15.968618], [5.861359, 5.042145, 15.259026], [3.519739, 3.56003, 14.551738], [5.862672, 2.061234, 13.848675], [3.519739, 0.572696, 13.143312], [5.86649, 4.554875, 12.430943], [3.519739, 3.055548, 11.752147], [5.87022, 1.582942, 10.979347], [3.519739, 5.535636, 10.394776], [5.87807, 4.074906, 9.504208], [3.519739, 2.521293, 9.05653], [5.891813, 1.138739, 7.919016], [3.519739, 5.071629, 7.780168], [1.18145, 3.265605, 22.005329], [3.519739, 1.676011, 22.172359], [1.185548, 0.25955, 23.286095], [3.519739, 4.182444, 23.816986], [1.184165, 2.72934, 24.650127], [3.519739, 1.220624, 25.287099], [1.181508, 5.217326, 26.020057], [3.519739, 3.731065, 26.729897], [1.183959, 2.227058, 27.432788], [3.519739, 0.739778, 28.150232], [5.858528, 4.718413, 0.401661], [8.193998, 3.225872, 1.113161], [5.865992, 1.736234, 1.836343], [8.193998, 0.237605, 2.50573], [5.875919, 4.221549, 3.293155], [8.193998, 2.707942, 3.90153], [5.873386, 1.256604, 4.769316], [8.193998, 5.209736, 5.143737], [5.989321, 3.775363, 6.363043], [8.193998, 2.131495, 6.389942], [1.182278, 0.56055, 20.664483], [8.193998, 4.449847, 20.575512], [1.182085, 3.060713, 19.383819], [8.193998, 1.494846, 18.900092], [1.18195, 0.05455, 18.027359], [8.193998, 4.017133, 17.415514], [1.182141, 2.547967, 16.664631], [8.193998, 1.06336, 15.968664], [1.17812, 5.042145, 15.259026], [8.193998, 3.56769, 14.545184], [1.176806, 2.061234, 13.848675], [8.193998, 0.581257, 13.129796], [1.172988, 4.554875, 12.430943], [8.193998, 3.059212, 11.704842], [1.169258, 1.582942, 10.979347], [8.193998, 5.571176, 10.333232], [1.161409, 4.074906, 9.504208], [8.193998, 2.545786, 8.907997], [1.147666, 1.138739, 7.919016], [8.193998, 5.052641, 7.734991]]}}, {"cell": "Σ11(332) tilt boundary with one Ni", "site": "interstitial, 10 neighbours at 2.38–3.20 Å and the next at 3.53", "energy_from_the_grain_eV": -0.616, "k_mesh": [4, 6, 1], "energy_eV": -801383.0792573874, "stress_GPa": [[-1.968, -0.0, -0.0], [-0.0, -1.2763, 0.3166], [-0.0, 0.3166, -2.2497]], "total_site_moment_bohr_magnetons": 0.0, "start_made_by": "relaxation in the learned potential PET-OMat", "start_angstrom": {"symbols": ["Ta", "Ta", "Ta", "Ta", "Ta", "Ta", "Ta", "Ta", "Ta", "Ta", "Ta", "Ta", "Ta", "Ta", "Ta", "Ta", "Ta", "Ta", "Ta", "Ta", "Ta", "Ta", "Ta", "Ta", "Ta", "Ta", "Ta", "Ta", "Ta", "Ta", "Ta", "Ta", "Ta", "Ta", "Ta", "Ta", "Ta", "Ta", "Ta", "Ta", "Ta", "Ta", "Ta", "Ta", "Ta", "Ta", "Ta", "Ta", "Ta", "Ta", "Ta", "Ta", "Ta", "Ta", "Ta", "Ta", "Ta", "Ta", "Ta", "Ta", "Ta", "Ta", "Ta", "Ta", "Ta", "Ta", "Ta", "Ta", "Ta", "Ta", "Ta", "Ta", "Ta", "Ta", "Ta", "Ta", "Ta", "Ta", "Ta", "Ta", "Ni"], "cell": [[9.348517, 0.0, 0.0], [0.0, 5.481054, 0.0], [0.0, 0.0, 28.438871]], "positions": [[5.847749, 3.31263, 22.043403], [8.185223, 1.731213, 22.099384], [5.847749, 0.344766, 23.295821], [8.185305, 4.268712, 23.760035], [5.847749, 2.819151, 24.63845], [8.187096, 1.308478, 25.225064], [5.847749, 5.314557, 25.974544], [8.190755, 3.82549, 26.657133], [5.847749, 2.325397, 27.35752], [8.194348, 0.841669, 28.06216], [1.17349, 4.828327, 0.321419], [3.493043, 3.335132, 1.019042], [1.17349, 1.840251, 1.726876], [3.477018, 0.357492, 2.423852], [1.17349, 4.338134, 3.145423], [3.488991, 2.852689, 3.822111], [1.17349, 1.375031, 4.609104], [3.482981, 5.338922, 5.21399], [1.17349, 3.901873, 6.110008], [3.466433, 2.294942, 6.534574], [5.847749, 0.520938, 20.711281], [3.510435, 4.417694, 20.552893], [5.847749, 2.996475, 19.452833], [3.508759, 1.446994, 18.937932], [5.847749, -0.014842, 18.105202], [3.506838, 3.961273, 17.486878], [5.847749, 2.47328, 16.759586], [3.499605, 0.987927, 16.061048], [5.847749, 4.959745, 15.375557], [3.487741, 3.474063, 14.662397], [5.847749, 1.97459, 13.995764], [3.493516, 0.489197, 13.29483], [5.847749, 4.487964, 12.66159], [3.497364, 2.94243, 11.885199], [5.847749, 1.608581, 11.187812], [3.314929, 5.356248, 10.570757], [5.847749, 4.555329, 9.917737], [3.728542, 2.205956, 9.199867], [5.847749, 0.785405, 7.220399], [3.565047, 4.83969, 7.912267], [1.17349, 3.315675, 22.049817], [3.510274, 1.731213, 22.099384], [1.17349, 0.349344, 23.301155], [3.510193, 4.268712, 23.760035], [1.17349, 2.824706, 24.644438], [3.508401, 1.308478, 25.225064], [1.17349, 5.320881, 25.983136], [3.504742, 3.82549, 26.657133], [1.17349, 2.333133, 27.37168], [3.501149, 0.841669, 28.06216], [5.847749, 4.819243, 0.283741], [8.202454, 3.335132, 1.019042], [5.847749, 1.820246, 1.669853], [8.218479, 0.357492, 2.423852], [5.847749, 4.332089, 2.997569], [8.206507, 2.852689, 3.822111], [5.847749, 1.313463, 4.449511], [8.212517, 5.338922, 5.21399], [5.847749, 3.870582, 5.734774], [8.229064, 2.294942, 6.534574], [1.17349, 0.521742, 20.714854], [8.185062, 4.417694, 20.552893], [1.17349, 2.999131, 19.45908], [8.186739, 1.446994, 18.937932], [1.17349, -0.013003, 18.106429], [8.188659, 3.961273, 17.486878], [1.17349, 2.478871, 16.755544], [8.195892, 0.987927, 16.061048], [1.17349, 4.962586, 15.35791], [8.207756, 3.474063, 14.662397], [1.17349, 1.957767, 13.962326], [8.201981, 0.489197, 13.29483], [1.17349, 4.436179, 12.507403], [8.198133, 2.94243, 11.885199], [1.17349, 1.516744, 11.035938], [8.380568, 5.356248, 10.570757], [1.17349, 3.664589, 9.151584], [7.966955, 2.205956, 9.199867], [1.17349, 0.926906, 7.792686], [8.13045, 4.83969, 7.912267], [5.847749, 3.154384, 7.994057]]}, "relaxed_by_dft_angstrom": {"symbols": ["Ta", "Ta", "Ta", "Ta", "Ta", "Ta", "Ta", "Ta", "Ta", "Ta", "Ta", "Ta", "Ta", "Ta", "Ta", "Ta", "Ta", "Ta", "Ta", "Ta", "Ta", "Ta", "Ta", "Ta", "Ta", "Ta", "Ta", "Ta", "Ta", "Ta", "Ta", "Ta", "Ta", "Ta", "Ta", "Ta", "Ta", "Ta", "Ta", "Ta", "Ta", "Ta", "Ta", "Ta", "Ta", "Ta", "Ta", "Ta", "Ta", "Ta", "Ta", "Ta", "Ta", "Ta", "Ta", "Ta", "Ta", "Ta", "Ta", "Ta", "Ta", "Ta", "Ta", "Ta", "Ta", "Ta", "Ta", "Ta", "Ta", "Ta", "Ta", "Ta", "Ta", "Ta", "Ta", "Ta", "Ta", "Ta", "Ta", "Ta", "Ni"], "cell": [[9.348517, 0.0, 0.0], [0.0, 5.481054, 0.0], [0.0, 0.0, 28.438871]], "positions": [[5.847749, 3.288599, 22.027031], [8.184532, 1.709225, 22.12893], [5.847749, 0.318703, 23.280863], [8.183905, 4.250946, 23.76407], [5.847749, 2.798859, 24.625995], [8.185167, 1.297029, 25.222085], [5.847749, 5.299141, 25.966003], [8.188756, 3.816522, 26.651156], [5.847749, 2.315047, 27.348336], [8.191348, 0.836645, 28.053499], [1.17349, 4.825135, 0.321853], [3.49799, 3.331777, 1.016385], [1.17349, 1.841195, 1.736347], [3.483427, 0.351901, 2.410816], [1.17349, 4.338989, 3.16815], [3.49205, 2.843896, 3.818205], [1.17349, 1.364871, 4.603204], [3.48164, 5.32331, 5.197192], [1.17349, 3.884311, 6.050455], [3.452101, 2.28266, 6.564322], [5.847749, 0.522595, 20.695185], [3.508556, 4.423988, 20.568767], [5.847749, 3.002753, 19.442753], [3.509687, 1.453382, 18.94706], [5.847749, -0.009898, 18.095818], [3.509495, 3.967456, 17.488151], [5.847749, 2.480433, 16.756659], [3.501862, 0.994531, 16.06465], [5.847749, 4.965861, 15.377651], [3.486791, 3.484346, 14.674775], [5.847749, 1.987919, 13.984775], [3.494513, 0.505626, 13.305031], [5.847749, 4.50607, 12.628228], [3.479071, 2.964886, 11.906601], [5.847749, 1.662482, 11.188966], [3.307533, 5.362377, 10.605287], [5.847749, 4.678481, 9.850852], [3.736712, 2.181597, 9.232628], [5.847749, 0.79796, 7.227323], [3.567372, 4.844724, 7.930065], [1.17349, 3.286886, 22.032482], [3.510965, 1.709225, 22.12893], [1.17349, 0.317847, 23.29297], [3.511593, 4.250946, 23.76407], [1.17349, 2.806754, 24.631646], [3.510331, 1.297029, 25.222085], [1.17349, 5.30551, 25.972163], [3.506741, 3.816522, 26.651156], [1.17349, 2.320727, 27.365354], [3.50415, 0.836645, 28.053499], [5.847749, 4.820113, 0.285129], [8.197507, 3.331777, 1.016385], [5.847749, 1.826965, 1.684176], [8.21207, 0.351901, 2.410816], [5.847749, 4.332645, 3.028303], [8.203448, 2.843896, 3.818205], [5.847749, 1.311661, 4.454915], [8.213857, 5.32331, 5.197192], [5.847749, 3.836295, 5.715833], [8.243397, 2.28266, 6.564322], [1.17349, 0.523198, 20.709478], [8.186941, 4.423988, 20.568767], [1.17349, 3.006575, 19.451624], [8.185811, 1.453382, 18.94706], [1.17349, -0.005607, 18.105178], [8.186002, 3.967456, 17.488151], [1.17349, 2.486232, 16.756308], [8.193635, 0.994531, 16.06465], [1.17349, 4.974974, 15.370459], [8.208707, 3.484346, 14.674775], [1.17349, 1.970952, 13.967104], [8.200985, 0.505626, 13.305031], [1.17349, 4.454189, 12.514716], [8.216426, 2.964886, 11.906601], [1.17349, 1.568122, 11.023078], [8.387965, 5.362377, 10.605287], [1.17349, 3.65542, 9.100221], [7.958785, 2.181597, 9.232628], [1.17349, 0.908235, 7.757687], [8.128126, 4.844724, 7.930065], [5.847749, 3.174413, 8.00202]]}}, {"cell": "clean Σ5(310) tilt boundary", "k_mesh": [3, 3, 2], "energy_eV": -1073966.1591123475, "stress_GPa": [[4.445, -0.6152, -0.0], [-0.6152, 2.4712, -0.0], [-0.0, -0.0, -0.3537]], "total_site_moment_bohr_magnetons": 0.0, "start_made_by": "relaxation in the learned potential PET-OMat", "start_angstrom": {"symbols": ["Ta", "Ta", "Ta", "Ta", "Ta", "Ta", "Ta", "Ta", "Ta", "Ta", "Ta", "Ta", "Ta", "Ta", "Ta", "Ta", "Ta", "Ta", "Ta", "Ta", "Ta", "Ta", "Ta", "Ta", "Ta", "Ta", "Ta", "Ta", "Ta", "Ta", "Ta", "Ta", "Ta", "Ta", "Ta", "Ta", "Ta", "Ta", "Ta", "Ta", "Ta", "Ta", "Ta", "Ta", "Ta", "Ta", "Ta", "Ta", "Ta", "Ta", "Ta", "Ta", "Ta", "Ta", "Ta", "Ta", "Ta", "Ta", "Ta", "Ta", "Ta", "Ta", "Ta", "Ta", "Ta", "Ta", "Ta", "Ta", "Ta", "Ta", "Ta", "Ta", "Ta", "Ta", "Ta", "Ta", "Ta", "Ta", "Ta", "Ta", "Ta", "Ta", "Ta", "Ta", "Ta", "Ta", "Ta", "Ta", "Ta", "Ta", "Ta", "Ta", "Ta", "Ta", "Ta", "Ta", "Ta", "Ta", "Ta", "Ta", "Ta", "Ta", "Ta", "Ta", "Ta", "Ta", "Ta", "Ta"], "cell": [[9.9156, 0.0, 0.0], [0.0, 10.45196, 0.0], [0.0, 0.0, 19.384134]], "positions": [[1.905677, 3.169323, 15.113275], [3.270764, 1.072866, 16.340495], [3.306898, 4.195458, 17.277204], [1.675744, 2.128927, 18.342843], [9.922451, 0.007897, 19.390489], [3.295758, 3.112848, 1.054], [1.664604, 1.046316, 2.11964], [1.700738, 4.168909, 3.056348], [3.065825, 2.072451, 4.283569], [1.079377, 0.556333, 13.975636], [4.097064, 3.685856, 12.748415], [2.480598, 1.582468, 11.811707], [2.502044, 4.741917, 10.746067], [0.833151, 2.620887, 9.698422], [2.469458, 0.499858, 8.650776], [2.490904, 3.659306, 7.585136], [0.874438, 1.555919, 6.648428], [3.892125, 4.685441, 5.421208], [3.558277, 8.395303, 15.113275], [4.923364, 6.298846, 16.340495], [4.959498, 9.421438, 17.277204], [3.328344, 7.354907, 18.342843], [1.659451, 5.233877, 19.390489], [4.948358, 8.338828, 1.054], [3.317204, 6.272296, 2.11964], [3.353338, 9.394889, 3.056348], [4.718425, 7.298431, 4.283569], [2.731977, 5.782313, 13.975636], [5.749664, 8.911836, 12.748415], [4.133198, 6.808448, 11.811707], [4.154644, 9.967897, 10.746067], [2.485751, 7.846867, 9.698422], [4.122058, 5.725838, 8.650776], [4.143504, 8.885286, 7.585136], [2.527038, 6.781899, 6.648428], [5.544725, 9.911421, 5.421208], [5.210877, 3.169323, 15.113275], [6.575964, 1.072866, 16.340495], [6.612098, 4.195458, 17.277204], [4.980944, 2.128927, 18.342843], [3.312051, 0.007897, 19.390489], [6.600958, 3.112848, 1.054], [4.969804, 1.046316, 2.11964], [5.005938, 4.168909, 3.056348], [6.371025, 2.072451, 4.283569], [4.384577, 0.556333, 13.975636], [7.402264, 3.685856, 12.748415], [5.785798, 1.582468, 11.811707], [5.807244, 4.741917, 10.746067], [4.138351, 2.620887, 9.698422], [5.774658, 0.499858, 8.650776], [5.796104, 3.659306, 7.585136], [4.179638, 1.555919, 6.648428], [7.197325, 4.685441, 5.421208], [6.863477, 8.395303, 15.113275], [8.228564, 6.298846, 16.340495], [8.264698, 9.421438, 17.277204], [6.633544, 7.354907, 18.342843], [4.964651, 5.233877, 19.390489], [8.253558, 8.338828, 1.054], [6.622404, 6.272296, 2.11964], [6.658538, 9.394889, 3.056348], [8.023625, 7.298431, 4.283569], [6.037177, 5.782313, 13.975636], [9.054864, 8.911836, 12.748415], [7.438398, 6.808448, 11.811707], [7.459844, 9.967897, 10.746067], [5.790951, 7.846867, 9.698422], [7.427258, 5.725838, 8.650776], [7.448704, 8.885286, 7.585136], [5.832238, 6.781899, 6.648428], [8.849925, 9.911421, 5.421208], [8.516077, 3.169323, 15.113275], [9.881164, 1.072866, 16.340495], [9.917298, 4.195458, 17.277204], [8.286144, 2.128927, 18.342843], [6.617251, 0.007897, 19.390489], [9.906158, 3.112848, 1.054], [8.275004, 1.046316, 2.11964], [8.311138, 4.168909, 3.056348], [9.676225, 2.072451, 4.283569], [7.689777, 0.556333, 13.975636], [0.791864, 3.685856, 12.748415], [9.090998, 1.582468, 11.811707], [9.112444, 4.741917, 10.746067], [7.443551, 2.620887, 9.698422], [9.079858, 0.499858, 8.650776], [9.101304, 3.659306, 7.585136], [7.484838, 1.555919, 6.648428], [0.586925, 4.685441, 5.421208], [0.253077, 8.395303, 15.113275], [1.618164, 6.298846, 16.340495], [1.654298, 9.421438, 17.277204], [0.023144, 7.354907, 18.342843], [8.269851, 5.233877, 19.390489], [1.643158, 8.338828, 1.054], [9.927604, 6.272296, 2.11964], [0.048138, 9.394889, 3.056348], [1.413225, 7.298431, 4.283569], [9.342377, 5.782313, 13.975636], [2.444464, 8.911836, 12.748415], [0.827998, 6.808448, 11.811707], [0.849444, 9.967897, 10.746067], [9.096151, 7.846867, 9.698422], [0.816858, 5.725838, 8.650776], [0.838304, 8.885286, 7.585136], [9.137438, 6.781899, 6.648428], [2.239525, 9.911421, 5.421208]]}, "relaxed_by_dft_angstrom": {"symbols": ["Ta", "Ta", "Ta", "Ta", "Ta", "Ta", "Ta", "Ta", "Ta", "Ta", "Ta", "Ta", "Ta", "Ta", "Ta", "Ta", "Ta", "Ta", "Ta", "Ta", "Ta", "Ta", "Ta", "Ta", "Ta", "Ta", "Ta", "Ta", "Ta", "Ta", "Ta", "Ta", "Ta", "Ta", "Ta", "Ta", "Ta", "Ta", "Ta", "Ta", "Ta", "Ta", "Ta", "Ta", "Ta", "Ta", "Ta", "Ta", "Ta", "Ta", "Ta", "Ta", "Ta", "Ta", "Ta", "Ta", "Ta", "Ta", "Ta", "Ta", "Ta", "Ta", "Ta", "Ta", "Ta", "Ta", "Ta", "Ta", "Ta", "Ta", "Ta", "Ta", "Ta", "Ta", "Ta", "Ta", "Ta", "Ta", "Ta", "Ta", "Ta", "Ta", "Ta", "Ta", "Ta", "Ta", "Ta", "Ta", "Ta", "Ta", "Ta", "Ta", "Ta", "Ta", "Ta", "Ta", "Ta", "Ta", "Ta", "Ta", "Ta", "Ta", "Ta", "Ta", "Ta", "Ta", "Ta", "Ta"], "cell": [[9.9156, 0.0, 0.0], [0.0, 10.45196, 0.0], [0.0, 0.0, 19.384134]], "positions": [[1.894236, 3.07881, 15.076923], [3.283706, 1.064273, 16.367725], [3.313852, 4.16955, 17.258926], [1.668382, 2.124021, 18.364263], [9.922451, 0.007897, 19.390489], [3.30312, 3.117753, 1.03258], [1.65765, 1.072225, 2.137918], [1.687796, 4.177501, 3.029118], [3.077266, 2.162964, 4.31992], [1.067936, 0.46582, 14.011987], [4.110006, 3.677263, 12.721185], [2.487552, 1.55656, 11.829985], [2.494682, 4.737011, 10.724647], [0.833151, 2.620887, 9.698422], [2.47682, 0.504763, 8.672196], [2.48395, 3.685215, 7.566859], [0.861496, 1.564511, 6.675658], [3.903566, 4.775954, 5.384856], [3.546836, 8.30479, 15.076923], [4.936306, 6.290253, 16.367725], [4.966452, 9.39553, 17.258926], [3.320982, 7.350001, 18.364263], [1.659451, 5.233877, 19.390489], [4.95572, 8.343733, 1.03258], [3.31025, 6.298205, 2.137918], [3.340396, 9.403481, 3.029118], [4.729866, 7.388944, 4.31992], [2.720536, 5.6918, 14.011987], [5.762606, 8.903243, 12.721185], [4.140152, 6.78254, 11.829985], [4.147282, 9.962991, 10.724647], [2.485751, 7.846867, 9.698422], [4.12942, 5.730743, 8.672196], [4.13655, 8.911195, 7.566859], [2.514096, 6.790491, 6.675658], [5.556166, 10.001934, 5.384856], [5.199436, 3.07881, 15.076923], [6.588906, 1.064273, 16.367725], [6.619052, 4.16955, 17.258926], [4.973582, 2.124021, 18.364263], [3.312051, 0.007897, 19.390489], [6.60832, 3.117753, 1.03258], [4.96285, 1.072225, 2.137918], [4.992996, 4.177501, 3.029118], [6.382466, 2.162964, 4.31992], [4.373136, 0.46582, 14.011987], [7.415206, 3.677263, 12.721185], [5.792752, 1.55656, 11.829985], [5.799882, 4.737011, 10.724647], [4.138351, 2.620887, 9.698422], [5.78202, 0.504763, 8.672196], [5.78915, 3.685215, 7.566859], [4.166696, 1.564511, 6.675658], [7.208766, 4.775954, 5.384856], [6.852036, 8.30479, 15.076923], [8.241506, 6.290253, 16.367725], [8.271652, 9.39553, 17.258926], [6.626182, 7.350001, 18.364263], [4.964651, 5.233877, 19.390489], [8.26092, 8.343733, 1.03258], [6.61545, 6.298205, 2.137918], [6.645596, 9.403481, 3.029118], [8.035066, 7.388944, 4.31992], [6.025736, 5.6918, 14.011987], [9.067806, 8.903243, 12.721185], [7.445352, 6.78254, 11.829985], [7.452482, 9.962991, 10.724647], [5.790951, 7.846867, 9.698422], [7.43462, 5.730743, 8.672196], [7.44175, 8.911195, 7.566859], [5.819296, 6.790491, 6.675658], [8.861366, 10.001934, 5.384856], [8.504636, 3.07881, 15.076923], [9.894106, 1.064273, 16.367725], [9.924252, 4.16955, 17.258926], [8.278782, 2.124021, 18.364263], [6.617251, 0.007897, 19.390489], [9.91352, 3.117753, 1.03258], [8.26805, 1.072225, 2.137918], [8.298196, 4.177501, 3.029118], [9.687666, 2.162964, 4.31992], [7.678336, 0.46582, 14.011987], [0.804806, 3.677263, 12.721185], [9.097952, 1.55656, 11.829985], [9.105082, 4.737011, 10.724647], [7.443551, 2.620887, 9.698422], [9.08722, 0.504763, 8.672196], [9.09435, 3.685215, 7.566859], [7.471896, 1.564511, 6.675658], [0.598366, 4.775954, 5.384856], [0.241636, 8.30479, 15.076923], [1.631106, 6.290253, 16.367725], [1.661252, 9.39553, 17.258926], [0.015782, 7.350001, 18.364263], [8.269851, 5.233877, 19.390489], [1.65052, 8.343733, 1.03258], [9.92065, 6.298205, 2.137918], [0.035196, 9.403481, 3.029118], [1.424666, 7.388944, 4.31992], [9.330936, 5.6918, 14.011987], [2.457406, 8.903243, 12.721185], [0.834952, 6.78254, 11.829985], [0.842082, 9.962991, 10.724647], [9.096151, 7.846867, 9.698422], [0.82422, 5.730743, 8.672196], [0.83135, 8.911195, 7.566859], [9.124496, 6.790491, 6.675658], [2.250966, 10.001934, 5.384856]]}}, {"cell": "Σ5(310) tilt boundary with one Ni", "site": "interstitial, with like sites only 2.83 Å apart, 9 neighbours at 2.35–3.01 Å and the next at 3.35", "energy_from_the_grain_eV": -1.38, "k_mesh": [3, 3, 2], "energy_eV": -1079812.769146302, "stress_GPa": [[2.063, -0.2908, 0.6047], [-0.2908, 1.2815, -0.0185], [0.6047, -0.0185, -0.6927]], "total_site_moment_bohr_magnetons": 0.0, "start_made_by": "relaxation in the learned potential PET-OMat", "start_angstrom": {"symbols": ["Ta", "Ta", "Ta", "Ta", "Ta", "Ta", "Ta", "Ta", "Ta", "Ta", "Ta", "Ta", "Ta", "Ta", "Ta", "Ta", "Ta", "Ta", "Ta", "Ta", "Ta", "Ta", "Ta", "Ta", "Ta", "Ta", "Ta", "Ta", "Ta", "Ta", "Ta", "Ta", "Ta", "Ta", "Ta", "Ta", "Ta", "Ta", "Ta", "Ta", "Ta", "Ta", "Ta", "Ta", "Ta", "Ta", "Ta", "Ta", "Ta", "Ta", "Ta", "Ta", "Ta", "Ta", "Ta", "Ta", "Ta", "Ta", "Ta", "Ta", "Ta", "Ta", "Ta", "Ta", "Ta", "Ta", "Ta", "Ta", "Ta", "Ta", "Ta", "Ta", "Ta", "Ta", "Ta", "Ta", "Ta", "Ta", "Ta", "Ta", "Ta", "Ta", "Ta", "Ta", "Ta", "Ta", "Ta", "Ta", "Ta", "Ta", "Ta", "Ta", "Ta", "Ta", "Ta", "Ta", "Ta", "Ta", "Ta", "Ta", "Ta", "Ta", "Ta", "Ta", "Ta", "Ta", "Ta", "Ta", "Ni"], "cell": [[9.9156, 0.0, 0.0], [0.0, 10.45196, 0.0], [0.0, 0.0, 19.384134]], "positions": [[1.962402, 3.04705, 15.063564], [3.338249, 1.073953, 16.388872], [3.373464, 4.183942, 17.253736], [1.738693, 2.149052, 18.341112], [10.004517, -0.008854, 19.316904], [3.417648, 3.153582, 1.03345], [1.765696, 1.070799, 2.044327], [1.770688, 4.232449, 2.994059], [2.931053, 2.18942, 4.424816], [1.065158, 0.4552, 14.016882], [4.073032, 3.67974, 12.729457], [2.425872, 1.569967, 11.857704], [2.420186, 4.744032, 10.752958], [0.734501, 2.634959, 9.732556], [2.35212, 0.468769, 8.76996], [2.373177, 3.715945, 7.611028], [0.740328, 1.568682, 6.731025], [3.732257, 4.972349, 5.331335], [3.56793, 8.299129, 15.078484], [4.981439, 6.302766, 16.38343], [5.019926, 9.398148, 17.255712], [3.380311, 7.363628, 18.371592], [1.742422, 5.246814, 19.366774], [5.028536, 8.370253, 1.048683], [3.406469, 6.319742, 2.14915], [3.379313, 9.46979, 3.028933], [4.663812, 7.56508, 4.388953], [2.718203, 5.68361, 14.021068], [5.718727, 8.908087, 12.746776], [4.09383, 6.789766, 11.840043], [4.09324, 9.953138, 10.761464], [2.421313, 7.845361, 9.717834], [4.060759, 5.759813, 8.68999], [4.100125, 8.934646, 7.555503], [2.417624, 6.8494, 6.735775], [5.434774, 10.301716, 5.314173], [5.212709, 3.098148, 15.075272], [6.620916, 1.08235, 16.37015], [6.662904, 4.180114, 17.270486], [5.040868, 2.143353, 18.375369], [3.400693, 0.021885, 19.386784], [6.715389, 3.137365, 1.045874], [5.041655, 1.122906, 2.215495], [5.105812, 4.154323, 3.07447], [7.117818, 2.006379, 3.980923], [4.329025, 0.489779, 14.012889], [7.368683, 3.683597, 12.734497], [5.74419, 1.560903, 11.849795], [5.736706, 4.745633, 10.72242], [4.047912, 2.633521, 9.741242], [5.724414, 0.512694, 8.725437], [5.668009, 3.739994, 7.62215], [3.896957, 1.489779, 6.905342], [7.171182, 4.789811, 5.370885], [6.885421, 8.294036, 15.067691], [8.277577, 6.293579, 16.381821], [8.31182, 9.399925, 17.235641], [6.678099, 7.361172, 18.375234], [5.040443, 5.253025, 19.417662], [8.315618, 8.344748, 1.025122], [6.661854, 6.318238, 2.1735], [6.707942, 9.417075, 3.072477], [8.129759, 7.405382, 4.296835], [5.998447, 5.709113, 14.009228], [9.020333, 8.896377, 12.740654], [7.386999, 6.795002, 11.826024], [7.39113, 9.959952, 10.743578], [5.729285, 7.863959, 9.695667], [7.367524, 5.761443, 8.680902], [7.355614, 8.94621, 7.52643], [5.779636, 6.774477, 6.666714], [8.838809, 10.06567, 5.383535], [8.495323, 3.095747, 15.079797], [9.930687, 1.08211, 16.348241], [9.987319, 4.176474, 17.231736], [8.342064, 2.145882, 18.331602], [6.655454, 0.0072, 19.351789], [10.024583, 3.157479, 0.972142], [8.44902, 1.000429, 1.939455], [8.456467, 4.245077, 3.03496], [10.006708, 2.082002, 4.157761], [7.656312, 0.479256, 14.013434], [0.753475, 3.687444, 12.76579], [9.046317, 1.566917, 11.849132], [9.041882, 4.741002, 10.750252], [7.365809, 2.628463, 9.723884], [8.995683, 0.505691, 8.700567], [8.976439, 3.70855, 7.583617], [7.3434, 1.604142, 6.712784], [0.640388, 4.704845, 5.39757], [0.250161, 8.30034, 15.076767], [1.674201, 6.30298, 16.368808], [1.714387, 9.399018, 17.235191], [0.073936, 7.359855, 18.349056], [8.335001, 5.253308, 19.371352], [1.722538, 8.35064, 1.017641], [9.985028, 6.324256, 2.095459], [0.118484, 9.387375, 3.036589], [1.511373, 7.341653, 4.288839], [9.264363, 5.724568, 13.996526], [2.42134, 8.890854, 12.742356], [0.786507, 6.783915, 11.844942], [0.768097, 9.952517, 10.760243], [9.017966, 7.85133, 9.696259], [0.737115, 5.728394, 8.702573], [0.723986, 8.921674, 7.595204], [9.065929, 6.770848, 6.679308], [2.202911, 9.976804, 5.404318], [5.277919, 2.685342, 5.228168]]}, "relaxed_by_dft_angstrom": {"symbols": ["Ta", "Ta", "Ta", "Ta", "Ta", "Ta", "Ta", "Ta", "Ta", "Ta", "Ta", "Ta", "Ta", "Ta", "Ta", "Ta", "Ta", "Ta", "Ta", "Ta", "Ta", "Ta", "Ta", "Ta", "Ta", "Ta", "Ta", "Ta", "Ta", "Ta", "Ta", "Ta", "Ta", "Ta", "Ta", "Ta", "Ta", "Ta", "Ta", "Ta", "Ta", "Ta", "Ta", "Ta", "Ta", "Ta", "Ta", "Ta", "Ta", "Ta", "Ta", "Ta", "Ta", "Ta", "Ta", "Ta", "Ta", "Ta", "Ta", "Ta", "Ta", "Ta", "Ta", "Ta", "Ta", "Ta", "Ta", "Ta", "Ta", "Ta", "Ta", "Ta", "Ta", "Ta", "Ta", "Ta", "Ta", "Ta", "Ta", "Ta", "Ta", "Ta", "Ta", "Ta", "Ta", "Ta", "Ta", "Ta", "Ta", "Ta", "Ta", "Ta", "Ta", "Ta", "Ta", "Ta", "Ta", "Ta", "Ta", "Ta", "Ta", "Ta", "Ta", "Ta", "Ta", "Ta", "Ta", "Ta", "Ni"], "cell": [[9.9156, 0.0, 0.0], [0.0, 10.45196, 0.0], [0.0, 0.0, 19.384134]], "positions": [[2.050482, 3.012994, 15.051626], [3.426061, 1.083452, 16.420659], [3.481106, 4.203297, 17.246069], [1.810135, 2.197733, 18.340147], [10.091511, 0.045975, 19.339888], [3.48394, 3.188944, 1.047815], [1.846639, 1.062024, 2.077092], [1.833513, 4.294458, 3.013282], [2.922135, 2.215013, 4.41354], [1.126512, 0.394745, 14.016154], [3.983738, 3.673673, 12.801989], [2.330623, 1.565271, 11.83203], [2.345132, 4.704787, 10.785651], [0.65716, 2.584804, 9.726815], [2.279481, 0.430609, 8.725369], [2.315898, 3.664721, 7.632803], [0.668886, 1.579554, 6.727631], [3.741506, 4.92809, 5.410797], [3.503504, 8.361109, 15.097439], [5.040467, 6.377165, 16.372606], [5.115281, 9.430762, 17.23879], [3.483638, 7.430131, 18.378756], [1.824973, 5.288, 19.377043], [5.101679, 8.41458, 1.0613], [3.503777, 6.332466, 2.114444], [3.517615, 9.474591, 3.129439], [5.010239, 7.371557, 4.228919], [2.423992, 5.741806, 13.940103], [5.612281, 8.866748, 12.786886], [4.034292, 6.734642, 11.853021], [4.017746, 9.915075, 10.752924], [2.33756, 7.809267, 9.703815], [3.970404, 5.701834, 8.709564], [3.984802, 8.900019, 7.520927], [2.290913, 6.795401, 6.769762], [5.530352, 10.1349, 5.343423], [5.318559, 3.012591, 15.07249], [6.747792, 1.108463, 16.434675], [6.713992, 4.245829, 17.282182], [5.120305, 2.196757, 18.390071], [3.480359, 0.073298, 19.400458], [6.783204, 3.186096, 1.06915], [5.092687, 1.157035, 2.214998], [5.154982, 4.197644, 3.102168], [7.175906, 2.019778, 3.979685], [4.155737, 0.533144, 13.933042], [7.300433, 3.611591, 12.709431], [5.623742, 1.55339, 11.814416], [5.643729, 4.700722, 10.725861], [3.96915, 2.590164, 9.726863], [5.635911, 0.452801, 8.698771], [5.593877, 3.694561, 7.626325], [3.871625, 1.441367, 6.843575], [7.03678, 4.835111, 5.339971], [6.973363, 8.253429, 15.04362], [8.376195, 6.312664, 16.402577], [8.4256, 9.42422, 17.213379], [6.758831, 7.417761, 18.354661], [5.123998, 5.288466, 19.411883], [8.417963, 8.393486, 1.023251], [6.77735, 6.320055, 2.123789], [6.792821, 9.504814, 3.02741], [8.114658, 7.43865, 4.26185], [6.035823, 5.645572, 14.004342], [8.944214, 8.902859, 12.816107], [7.292233, 6.799024, 11.811838], [7.317289, 9.928046, 10.770177], [5.643689, 7.821988, 9.699354], [7.295708, 5.706055, 8.682694], [7.303122, 8.884906, 7.54741], [5.669689, 6.763185, 6.734302], [8.779726, 10.100339, 5.399737], [8.430825, 3.162607, 15.096964], [9.978538, 1.156099, 16.333732], [10.077273, 4.210244, 17.213499], [8.437408, 2.212652, 18.33809], [6.749239, 0.057097, 19.36066], [10.093741, 3.196084, 1.00411], [8.537541, 1.040869, 1.952373], [8.549881, 4.322863, 3.084363], [10.057705, 2.091099, 4.132691], [7.38113, 0.528848, 13.936364], [0.648262, 3.637536, 12.82023], [8.988311, 1.514787, 11.86275], [8.967254, 4.699529, 10.75472], [7.293067, 2.580092, 9.716867], [8.917358, 0.457698, 8.683637], [8.89175, 3.674286, 7.560376], [7.263215, 1.572131, 6.709953], [0.649165, 4.714721, 5.4126], [0.380895, 8.211598, 15.071073], [1.809472, 6.330176, 16.446454], [1.760273, 9.464055, 17.264218], [0.161463, 7.419952, 18.368679], [8.429025, 5.307459, 19.379833], [1.816744, 8.407132, 1.07289], [10.069414, 6.381755, 2.116469], [0.192362, 9.411443, 3.094872], [1.750686, 7.345624, 4.221612], [9.085144, 5.770755, 13.907499], [2.358989, 8.822644, 12.715354], [0.664848, 6.785864, 11.811256], [0.672417, 9.914591, 10.752106], [8.937636, 7.820457, 9.694266], [0.648104, 5.679222, 8.695818], [0.629239, 8.883006, 7.571674], [8.982453, 6.711586, 6.675661], [2.056823, 10.041753, 5.368793], [5.271855, 2.673846, 5.196855]]}}, {"cell": "Σ5(310) tilt boundary with one Ni", "site": "in place of one Ta, 0.4 Å from site 2, 10 neighbours at 2.50–3.09 Å and the next at 3.53", "energy_from_the_grain_eV": -0.74, "k_mesh": [3, 3, 2], "energy_eV": -1069867.7692370617, "stress_GPa": [[4.4568, -0.3757, 0.4561], [-0.3757, 2.6692, 0.221], [0.4561, 0.221, 0.9732]], "total_site_moment_bohr_magnetons": 0.0, "start_made_by": "relaxation in the learned potential PET-OMat", "start_angstrom": {"symbols": ["Ta", "Ta", "Ta", "Ta", "Ta", "Ta", "Ta", "Ta", "Ta", "Ta", "Ta", "Ta", "Ta", "Ta", "Ta", "Ta", "Ni", "Ta", "Ta", "Ta", "Ta", "Ta", "Ta", "Ta", "Ta", "Ta", "Ta", "Ta", "Ta", "Ta", "Ta", "Ta", "Ta", "Ta", "Ta", "Ta", "Ta", "Ta", "Ta", "Ta", "Ta", "Ta", "Ta", "Ta", "Ta", "Ta", "Ta", "Ta", "Ta", "Ta", "Ta", "Ta", "Ta", "Ta", "Ta", "Ta", "Ta", "Ta", "Ta", "Ta", "Ta", "Ta", "Ta", "Ta", "Ta", "Ta", "Ta", "Ta", "Ta", "Ta", "Ta", "Ta", "Ta", "Ta", "Ta", "Ta", "Ta", "Ta", "Ta", "Ta", "Ta", "Ta", "Ta", "Ta", "Ta", "Ta", "Ta", "Ta", "Ta", "Ta", "Ta", "Ta", "Ta", "Ta", "Ta", "Ta", "Ta", "Ta", "Ta", "Ta", "Ta", "Ta", "Ta", "Ta", "Ta", "Ta", "Ta", "Ta"], "cell": [[9.9156, 0.0, 0.0], [0.0, 10.45196, 0.0], [0.0, 0.0, 19.384134]], "positions": [[1.902886, 3.084199, 15.076918], [3.307281, 1.065049, 16.379021], [3.344326, 4.162717, 17.280525], [1.710776, 2.12387, 18.390685], [9.97, 0.011397, 19.411653], [3.362887, 3.117635, 1.062102], [1.726074, 1.079961, 2.195903], [1.769489, 4.155798, 3.136214], [3.399309, 2.125634, 4.183243], [1.048865, 0.470321, 14.009732], [4.071332, 3.666857, 12.714315], [2.448634, 1.541941, 11.804783], [2.439922, 4.714122, 10.692473], [0.770643, 2.623885, 9.706733], [2.416291, 0.499446, 8.667291], [2.29183, 3.597105, 7.431242], [0.649402, 1.516374, 6.907073], [3.955168, 4.735557, 5.399056], [3.553977, 8.302876, 15.078922], [4.960596, 6.285892, 16.381749], [4.994468, 9.388604, 17.267667], [3.358088, 7.348806, 18.388175], [1.706953, 5.240489, 19.424019], [4.987447, 8.335707, 1.062137], [3.332731, 6.305459, 2.188463], [3.391217, 9.400425, 3.139965], [4.89312, 7.34637, 4.269814], [2.698732, 5.701138, 14.005927], [5.72534, 8.888582, 12.725669], [4.093349, 6.769469, 11.80179], [4.100731, 9.947265, 10.714058], [2.437793, 7.851047, 9.664426], [4.046799, 5.697396, 8.63926], [4.044393, 8.93153, 7.510822], [2.479724, 6.744335, 6.649182], [5.552376, 10.066421, 5.368186], [5.204857, 3.076666, 15.073809], [6.614032, 1.063785, 16.374429], [6.655964, 4.160315, 17.263107], [5.016267, 2.119201, 18.368035], [3.352864, 0.001906, 19.395541], [6.686321, 3.109037, 1.04131], [5.056263, 1.031929, 2.116158], [5.07534, 4.18838, 3.031865], [6.541516, 2.148931, 4.280838], [4.349032, 0.470773, 14.006715], [7.379763, 3.665394, 12.727484], [5.748523, 1.547422, 11.825463], [5.743139, 4.722029, 10.718781], [4.05361, 2.609965, 9.66208], [5.724923, 0.49058, 8.676037], [5.732973, 3.672404, 7.561306], [4.103125, 1.565267, 6.688464], [7.19343, 4.812568, 5.3888], [6.861317, 8.294255, 15.077899], [8.271667, 6.287953, 16.378452], [8.30243, 9.388826, 17.266444], [6.66375, 7.345983, 18.370851], [5.009933, 5.231909, 19.398738], [8.306786, 8.336489, 1.037984], [6.684853, 6.280834, 2.125877], [6.70462, 9.393979, 3.043969], [8.136182, 7.37365, 4.286765], [5.99821, 5.693673, 14.003982], [9.037026, 8.884518, 12.726642], [7.405377, 6.772097, 11.820938], [7.400907, 9.949617, 10.731727], [5.725777, 7.838774, 9.684121], [7.366937, 5.717866, 8.68467], [7.374026, 8.940183, 7.573352], [5.762619, 6.796694, 6.704689], [8.841162, 10.041596, 5.368825], [8.529056, 3.066519, 15.074073], [9.92444, 1.063603, 16.388169], [9.959553, 4.165724, 17.273897], [8.324778, 2.124028, 18.381013], [6.665001, -0.000801, 19.393359], [9.996616, 3.124873, 1.080414], [8.351345, 1.092895, 2.180246], [8.378732, 4.13244, 3.073094], [9.93006, 2.190422, 4.472526], [7.667512, 0.459324, 14.01163], [0.774751, 3.665305, 12.716697], [9.05375, 1.545833, 11.819941], [9.052079, 4.720983, 10.709818], [7.389482, 2.614642, 9.692528], [9.042686, 0.500644, 8.680715], [9.046054, 3.695822, 7.540936], [7.435619, 1.566372, 6.712383], [0.423129, 5.025212, 5.304243], [0.260084, 8.29917, 15.076894], [1.660158, 6.290232, 16.387606], [1.692495, 9.389702, 17.27736], [0.055912, 7.349031, 18.388425], [8.326455, 5.225514, 19.399296], [1.715928, 8.357175, 1.072567], [9.990914, 6.283348, 2.181828], [0.05982, 9.471262, 3.040212], [1.372327, 7.595457, 4.379053], [9.326757, 5.686581, 14.012541], [2.425764, 8.887303, 12.722436], [0.796061, 6.769746, 11.808467], [0.796639, 9.952478, 10.7131], [9.045458, 7.855859, 9.692751], [0.780277, 5.696202, 8.643459], [0.8103, 8.916353, 7.543388], [9.043376, 6.852525, 6.739186], [2.047134, 10.350241, 5.406085]]}, "relaxed_by_dft_angstrom": {"symbols": ["Ta", "Ta", "Ta", "Ta", "Ta", "Ta", "Ta", "Ta", "Ta", "Ta", "Ta", "Ta", "Ta", "Ta", "Ta", "Ta", "Ni", "Ta", "Ta", "Ta", "Ta", "Ta", "Ta", "Ta", "Ta", "Ta", "Ta", "Ta", "Ta", "Ta", "Ta", "Ta", "Ta", "Ta", "Ta", "Ta", "Ta", "Ta", "Ta", "Ta", "Ta", "Ta", "Ta", "Ta", "Ta", "Ta", "Ta", "Ta", "Ta", "Ta", "Ta", "Ta", "Ta", "Ta", "Ta", "Ta", "Ta", "Ta", "Ta", "Ta", "Ta", "Ta", "Ta", "Ta", "Ta", "Ta", "Ta", "Ta", "Ta", "Ta", "Ta", "Ta", "Ta", "Ta", "Ta", "Ta", "Ta", "Ta", "Ta", "Ta", "Ta", "Ta", "Ta", "Ta", "Ta", "Ta", "Ta", "Ta", "Ta", "Ta", "Ta", "Ta", "Ta", "Ta", "Ta", "Ta", "Ta", "Ta", "Ta", "Ta", "Ta", "Ta", "Ta", "Ta", "Ta", "Ta", "Ta", "Ta"], "cell": [[9.9156, 0.0, 0.0], [0.0, 10.45196, 0.0], [0.0, 0.0, 19.384134]], "positions": [[1.875728, 3.119603, 15.102031], [3.346417, 1.120995, 16.383007], [3.36162, 4.222279, 17.293854], [1.76111, 2.186303, 18.405178], [10.022454, 0.076112, 19.425476], [3.386929, 3.175789, 1.094535], [1.784563, 1.138057, 2.20408], [1.843496, 4.234342, 3.209601], [3.470567, 2.1139, 4.163658], [0.890408, 0.52214, 13.955363], [4.017493, 3.613035, 12.69446], [2.405808, 1.486067, 11.789576], [2.397705, 4.641571, 10.666292], [0.725536, 2.555456, 9.677217], [2.366392, 0.42749, 8.652805], [2.212946, 3.501452, 7.280858], [0.561327, 1.376362, 6.933038], [4.03407, 4.675513, 5.405185], [3.662538, 8.256727, 15.080447], [5.031238, 6.301956, 16.419764], [5.026699, 9.450745, 17.282469], [3.394182, 7.408215, 18.396921], [1.755133, 5.306054, 19.439457], [5.015854, 8.395523, 1.089155], [3.359838, 6.375195, 2.219569], [3.44368, 9.463313, 3.204541], [5.017162, 7.331005, 4.245917], [2.726013, 5.684826, 13.996749], [5.692588, 8.829923, 12.71891], [4.02327, 6.741706, 11.7648], [4.043604, 9.880353, 10.723413], [2.397756, 7.777917, 9.65299], [3.988004, 5.61824, 8.601778], [3.997367, 8.876473, 7.497152], [2.479532, 6.691743, 6.584787], [5.561369, 10.032566, 5.375364], [5.165711, 3.109306, 15.075684], [6.635243, 1.112673, 16.368119], [6.717386, 4.194029, 17.241119], [5.053019, 2.183729, 18.361948], [3.401735, 0.058632, 19.4124], [6.727183, 3.167878, 1.039261], [5.102523, 1.078088, 2.111611], [5.12478, 4.250697, 3.023496], [6.587301, 2.176379, 4.288212], [4.363142, 0.428774, 14.009408], [7.322789, 3.639535, 12.768867], [5.706673, 1.503703, 11.819349], [5.705276, 4.6623, 10.712049], [4.009558, 2.541289, 9.641672], [5.671169, 0.425434, 8.6735], [5.725041, 3.606574, 7.561401], [4.077818, 1.517323, 6.683078], [7.195771, 4.812763, 5.397502], [6.832199, 8.331944, 15.103298], [8.31324, 6.346133, 16.384683], [8.325961, 9.44881, 17.27569], [6.711092, 7.411129, 18.374345], [5.049006, 5.285182, 19.403739], [8.349616, 8.405804, 1.042773], [6.737476, 6.329208, 2.089866], [6.768389, 9.462406, 3.054853], [8.187532, 7.388649, 4.241835], [5.850408, 5.73507, 13.951491], [8.993525, 8.828428, 12.714644], [7.367832, 6.707938, 11.813345], [7.347889, 9.890197, 10.72925], [5.677902, 7.770925, 9.67996], [7.334335, 5.650651, 8.674405], [7.32667, 8.884634, 7.581404], [5.705561, 6.753028, 6.727158], [8.857972, 10.019601, 5.40215], [8.617652, 3.027922, 15.071649], [9.992638, 1.0874, 16.424789], [9.999963, 4.231848, 17.279133], [8.365593, 2.188073, 18.381888], [6.701604, 0.062819, 19.397751], [10.045814, 3.190499, 1.105086], [8.38197, 1.169209, 2.180539], [8.420075, 4.21954, 3.075366], [9.899047, 2.239943, 4.533631], [7.669811, 0.450145, 13.992618], [0.744541, 3.6119, 12.713371], [8.987003, 1.524978, 11.788123], [9.015315, 4.657282, 10.696247], [7.349332, 2.552941, 9.687112], [8.989915, 0.41356, 8.696003], [9.04079, 3.61324, 7.489058], [7.391349, 1.504375, 6.731645], [0.342684, 5.063575, 5.284739], [0.213553, 8.339167, 15.08715], [1.687983, 6.345404, 16.376214], [1.757874, 9.427852, 17.262619], [0.106828, 7.417351, 18.381889], [8.380538, 5.279851, 19.393907], [1.764522, 8.430717, 1.087587], [10.044105, 6.342159, 2.160262], [0.099492, 9.564533, 3.04177], [1.272753, 7.650295, 4.402616], [9.346881, 5.651994, 14.019328], [2.353065, 8.845443, 12.787308], [0.772402, 6.712133, 11.799996], [0.771984, 9.886, 10.732069], [9.00837, 7.775331, 9.706406], [0.763728, 5.611533, 8.597038], [0.788304, 8.836316, 7.562867], [8.984632, 6.850129, 6.74889], [1.997738, 10.347901, 5.465049]]}}, {"cell": "clean Σ5(210) tilt boundary", "k_mesh": [3, 5, 2], "energy_eV": -835308.8032134116, "stress_GPa": [[0.7953, 0.0157, -0.1755], [0.0157, 1.0416, 0.3076], [-0.1755, 0.3076, 0.9779]], "total_site_moment_bohr_magnetons": 0.0, "start_made_by": "relaxation in the learned potential PET-OMat", "start_angstrom": {"symbols": ["Ta", "Ta", "Ta", "Ta", "Ta", "Ta", "Ta", "Ta", "Ta", "Ta", "Ta", "Ta", "Ta", "Ta", "Ta", "Ta", "Ta", "Ta", "Ta", "Ta", "Ta", "Ta", "Ta", "Ta", "Ta", "Ta", "Ta", "Ta", "Ta", "Ta", "Ta", "Ta", "Ta", "Ta", "Ta", "Ta", "Ta", "Ta", "Ta", "Ta", "Ta", "Ta", "Ta", "Ta", "Ta", "Ta", "Ta", "Ta", "Ta", "Ta", "Ta", "Ta", "Ta", "Ta", "Ta", "Ta", "Ta", "Ta", "Ta", "Ta", "Ta", "Ta", "Ta", "Ta", "Ta", "Ta", "Ta", "Ta", "Ta", "Ta", "Ta", "Ta", "Ta", "Ta", "Ta", "Ta", "Ta", "Ta", "Ta", "Ta", "Ta", "Ta", "Ta", "Ta"], "cell": [[9.9156, 0.0, 0.0], [0.0, 7.390652, -0.0], [-0.110173, -1.354953, 21.16825]], "positions": [[2.331821, 5.720113, 16.46456], [0.707757, 3.437848, 17.27122], [2.367544, 1.198331, 17.72173], [0.707716, -0.966713, 18.577754], [2.358245, 4.180233, 19.387665], [0.709623, 1.94522, 20.054784], [2.362654, -0.242961, 20.779695], [0.817582, 6.259807, 0.418793], [2.470614, 4.071626, 1.143704], [0.821991, 1.836613, 1.810823], [2.47252, 6.983559, 2.620734], [0.812692, 4.818515, 3.476759], [2.47248, 2.578999, 3.927269], [0.848415, 0.296733, 4.733928], [2.388651, 2.924441, 15.149951], [0.732901, 0.554519, 15.19056], [2.448808, 5.698879, 13.828199], [0.764346, 3.420771, 13.027837], [2.407358, 1.151519, 12.613244], [0.765947, 6.351472, 11.695096], [2.420421, 4.150055, 10.894097], [0.759815, 1.866792, 10.304392], [2.41429, -0.334626, 9.503392], [0.772878, 4.865328, 8.585244], [2.41589, 2.596075, 8.170651], [0.731429, 0.317967, 7.370289], [2.447335, 5.462327, 6.007928], [0.791585, 3.092405, 6.048538], [5.637021, 5.720113, 16.46456], [4.012957, 3.437848, 17.27122], [5.672744, 1.198331, 17.72173], [4.012916, -0.966713, 18.577754], [5.663445, 4.180233, 19.387665], [4.014823, 1.94522, 20.054784], [5.667854, -0.242961, 20.779695], [4.122782, 6.259807, 0.418793], [5.775814, 4.071626, 1.143704], [4.127191, 1.836613, 1.810823], [5.77772, 6.983559, 2.620734], [4.117892, 4.818515, 3.476759], [5.77768, 2.578999, 3.927269], [4.153615, 0.296733, 4.733928], [5.693851, 2.924441, 15.149951], [4.038101, 0.554519, 15.19056], [5.754008, 5.698879, 13.828199], [4.069546, 3.420771, 13.027837], [5.712558, 1.151519, 12.613244], [4.071147, 6.351472, 11.695096], [5.725621, 4.150055, 10.894097], [4.065015, 1.866792, 10.304392], [5.71949, -0.334626, 9.503392], [4.078078, 4.865328, 8.585244], [5.72109, 2.596075, 8.170651], [4.036629, 0.317967, 7.370289], [5.752535, 5.462327, 6.007928], [4.096785, 3.092405, 6.048538], [8.942221, 5.720113, 16.46456], [7.318157, 3.437848, 17.27122], [8.977944, 1.198331, 17.72173], [7.318116, -0.966713, 18.577754], [8.968645, 4.180233, 19.387665], [7.320023, 1.94522, 20.054784], [8.973054, -0.242961, 20.779695], [7.427982, 6.259807, 0.418793], [9.081014, 4.071626, 1.143704], [7.432391, 1.836613, 1.810823], [9.08292, 6.983559, 2.620734], [7.423092, 4.818515, 3.476759], [9.08288, 2.578999, 3.927269], [7.458815, 0.296733, 4.733928], [8.999051, 2.924441, 15.149951], [7.343301, 0.554519, 15.19056], [9.059208, 5.698879, 13.828199], [7.374746, 3.420771, 13.027837], [9.017758, 1.151519, 12.613244], [7.376347, 6.351472, 11.695096], [9.030821, 4.150055, 10.894097], [7.370215, 1.866792, 10.304392], [9.02469, -0.334626, 9.503392], [7.383278, 4.865328, 8.585244], [9.02629, 2.596075, 8.170651], [7.341829, 0.317967, 7.370289], [9.057735, 5.462327, 6.007928], [7.401985, 3.092405, 6.048538]]}, "relaxed_by_dft_angstrom": {"symbols": ["Ta", "Ta", "Ta", "Ta", "Ta", "Ta", "Ta", "Ta", "Ta", "Ta", "Ta", "Ta", "Ta", "Ta", "Ta", "Ta", "Ta", "Ta", "Ta", "Ta", "Ta", "Ta", "Ta", "Ta", "Ta", "Ta", "Ta", "Ta", "Ta", "Ta", "Ta", "Ta", "Ta", "Ta", "Ta", "Ta", "Ta", "Ta", "Ta", "Ta", "Ta", "Ta", "Ta", "Ta", "Ta", "Ta", "Ta", "Ta", "Ta", "Ta", "Ta", "Ta", "Ta", "Ta", "Ta", "Ta", "Ta", "Ta", "Ta", "Ta", "Ta", "Ta", "Ta", "Ta", "Ta", "Ta", "Ta", "Ta", "Ta", "Ta", "Ta", "Ta", "Ta", "Ta", "Ta", "Ta", "Ta", "Ta", "Ta", "Ta", "Ta", "Ta", "Ta", "Ta"], "cell": [[9.9156, 0.0, 0.0], [0.0, 7.390652, 0.0], [-0.110173, -1.354953, 21.16825]], "positions": [[2.364726, 5.75536, 16.463257], [0.719216, 3.47511, 17.212908], [2.372584, 1.212873, 17.732911], [0.716067, -0.950375, 18.573926], [2.365039, 4.183487, 19.363281], [0.711628, 1.952813, 20.061091], [2.363083, -0.239271, 20.784407], [0.817154, 6.256117, 0.414081], [2.468608, 4.064034, 1.137398], [0.815198, 1.833359, 1.835207], [2.464169, 6.967221, 2.624562], [0.807653, 4.803973, 3.465577], [2.461021, 2.541736, 3.985581], [0.815511, 0.261486, 4.735232], [2.391079, 2.833322, 15.153283], [0.73687, 0.506057, 15.173899], [2.424393, 5.732761, 13.83112], [0.758031, 3.450797, 13.090516], [2.407962, 1.176406, 12.5863], [0.762352, 6.370511, 11.702015], [2.417459, 4.134384, 10.928939], [0.762777, 1.882463, 10.269549], [2.417885, -0.353665, 9.496474], [0.772275, 4.84044, 8.612188], [2.422205, 2.56605, 8.107973], [0.755844, 0.284086, 7.367368], [2.443366, 5.51079, 6.024589], [0.789157, 3.183525, 6.045205], [5.669926, 5.75536, 16.463257], [4.024416, 3.47511, 17.212908], [5.677784, 1.212873, 17.732911], [4.021267, -0.950375, 18.573926], [5.670239, 4.183487, 19.363281], [4.016828, 1.952813, 20.061091], [5.668283, -0.239271, 20.784407], [4.122354, 6.256117, 0.414081], [5.773808, 4.064034, 1.137398], [4.120398, 1.833359, 1.835207], [5.769369, 6.967221, 2.624562], [4.112853, 4.803973, 3.465577], [5.766221, 2.541736, 3.985581], [4.120711, 0.261486, 4.735232], [5.696279, 2.833322, 15.153283], [4.04207, 0.506057, 15.173899], [5.729593, 5.732761, 13.83112], [4.063231, 3.450797, 13.090516], [5.713162, 1.176406, 12.5863], [4.067552, 6.370511, 11.702015], [5.722659, 4.134384, 10.928939], [4.067977, 1.882463, 10.269549], [5.723085, -0.353665, 9.496474], [4.077475, 4.84044, 8.612188], [5.727405, 2.56605, 8.107973], [4.061044, 0.284086, 7.367368], [5.748566, 5.51079, 6.024589], [4.094357, 3.183525, 6.045205], [8.975126, 5.75536, 16.463257], [7.329616, 3.47511, 17.212908], [8.982984, 1.212873, 17.732911], [7.326467, -0.950375, 18.573926], [8.975439, 4.183487, 19.363281], [7.322028, 1.952813, 20.061091], [8.973483, -0.239271, 20.784407], [7.427554, 6.256117, 0.414081], [9.079008, 4.064034, 1.137398], [7.425598, 1.833359, 1.835207], [9.074569, 6.967221, 2.624562], [7.418053, 4.803973, 3.465577], [9.071421, 2.541736, 3.985581], [7.425911, 0.261486, 4.735232], [9.001479, 2.833322, 15.153283], [7.34727, 0.506057, 15.173899], [9.034793, 5.732761, 13.83112], [7.368431, 3.450797, 13.090516], [9.018362, 1.176406, 12.5863], [7.372752, 6.370511, 11.702015], [9.027859, 4.134384, 10.928939], [7.373177, 1.882463, 10.269549], [9.028285, -0.353665, 9.496474], [7.382675, 4.84044, 8.612188], [9.032605, 2.56605, 8.107973], [7.366244, 0.284086, 7.367368], [9.053766, 5.51079, 6.024589], [7.399557, 3.183525, 6.045205]]}}, {"cell": "Σ5(210) tilt boundary with one Ni", "site": "interstitial, 9 neighbours at 2.41–2.84 Å and the next at 3.36", "energy_from_the_grain_eV": -1.283, "k_mesh": [3, 5, 2], "energy_eV": -841155.272676986, "stress_GPa": [[-0.7086, 0.0018, -0.2142], [0.0018, 0.3889, 0.0239], [-0.2142, 0.0239, -0.518]], "total_site_moment_bohr_magnetons": 0.0, "start_made_by": "relaxation in the learned potential PET-OMat", "start_angstrom": {"symbols": ["Ta", "Ta", "Ta", "Ta", "Ta", "Ta", "Ta", "Ta", "Ta", "Ta", "Ta", "Ta", "Ta", "Ta", "Ta", "Ta", "Ta", "Ta", "Ta", "Ta", "Ta", "Ta", "Ta", "Ta", "Ta", "Ta", "Ta", "Ta", "Ta", "Ta", "Ta", "Ta", "Ta", "Ta", "Ta", "Ta", "Ta", "Ta", "Ta", "Ta", "Ta", "Ta", "Ta", "Ta", "Ta", "Ta", "Ta", "Ta", "Ta", "Ta", "Ta", "Ta", "Ta", "Ta", "Ta", "Ta", "Ta", "Ta", "Ta", "Ta", "Ta", "Ta", "Ta", "Ta", "Ta", "Ta", "Ta", "Ta", "Ta", "Ta", "Ta", "Ta", "Ta", "Ta", "Ta", "Ta", "Ta", "Ta", "Ta", "Ta", "Ta", "Ta", "Ta", "Ta", "Ni"], "cell": [[9.9156, 0.0, 0.0], [0.0, 7.390652, 0.0], [-0.110173, -1.354953, 21.16825]], "positions": [[2.3407, 5.759688, 16.479285], [0.710148, 3.456569, 17.214889], [2.368657, 1.186878, 17.722407], [0.703032, -0.987862, 18.582024], [2.353389, 4.13114, 19.353373], [0.6998, 1.897099, 20.047091], [2.350109, -0.295633, 20.780618], [0.807442, 6.179339, 0.38111], [2.452839, 3.979855, 1.123734], [0.800173, 1.758294, 1.822475], [2.468464, 6.867776, 2.572195], [0.784518, 4.722922, 3.447072], [2.428248, 2.441881, 3.998418], [0.818411, 0.139308, 4.619197], [2.387248, 2.857509, 15.165913], [0.737841, 0.542293, 15.137331], [2.416774, 5.791304, 13.870059], [0.769687, 3.54685, 13.101173], [2.411891, 1.275008, 12.61594], [0.747216, 6.485553, 11.725774], [2.433919, 4.266568, 10.960524], [0.783017, 1.996666, 10.30112], [2.46398, -0.226135, 9.679746], [0.806571, 4.987658, 8.618322], [2.464178, 2.72971, 8.170234], [1.287222, 0.284631, 7.349421], [2.469553, 5.41478, 5.879453], [0.790666, 3.202456, 6.068806], [5.647548, 5.758442, 16.478954], [4.019278, 3.454824, 17.21077], [5.674143, 1.186819, 17.722087], [4.009779, -0.989877, 18.58553], [5.657851, 4.131055, 19.353422], [4.005423, 1.895048, 20.044623], [5.653835, -0.295781, 20.780903], [4.107624, 6.18127, 0.385717], [5.760171, 3.9797, 1.124094], [4.100773, 1.760189, 1.82995], [5.725976, 6.866588, 2.571689], [4.099938, 4.691345, 3.427701], [5.755565, 2.440048, 3.999751], [4.070139, 0.153989, 4.779675], [5.715276, 2.856452, 15.166311], [4.050934, 0.528659, 15.125337], [5.769247, 5.791248, 13.870461], [4.081532, 3.545139, 13.132735], [5.746569, 1.275071, 12.615912], [4.086614, 6.486383, 11.825051], [5.745589, 4.266522, 10.959645], [4.094066, 2.038274, 10.359002], [5.728056, -0.225966, 9.677823], [4.093588, 5.000721, 8.60374], [5.739267, 2.730869, 8.169576], [4.118572, 0.351665, 7.51065], [5.722704, 5.414481, 5.880129], [4.096184, 3.042976, 6.06607], [8.952357, 5.762134, 16.463539], [7.326973, 3.459636, 17.214915], [8.978417, 1.186857, 17.723466], [7.316204, -0.988106, 18.582238], [8.963427, 4.133538, 19.355793], [7.310739, 1.896852, 20.047073], [8.959701, -0.297137, 20.772744], [7.408423, 6.179169, 0.3809], [9.06407, 3.988562, 1.125707], [7.400768, 1.757859, 1.823443], [9.055025, 6.893087, 2.541432], [7.415345, 4.721363, 3.447672], [9.05064, 2.428672, 3.968354], [7.324199, 0.137538, 4.617118], [9.006934, 2.877532, 15.157504], [7.364142, 0.54031, 15.135103], [9.052875, 5.800753, 13.83772], [7.393759, 3.547425, 13.09881], [9.036824, 1.281703, 12.590268], [7.42405, 6.484687, 11.72629], [9.047913, 4.255042, 10.910476], [7.403658, 1.996674, 10.30115], [9.052484, -0.215119, 9.326808], [7.380613, 4.988773, 8.616975], [9.058487, 2.650774, 8.180774], [6.949566, 0.287133, 7.345173], [9.054143, 5.599541, 6.161177], [7.402985, 3.202553, 6.068484], [9.05556, 1.006616, 6.308159]]}, "relaxed_by_dft_angstrom": {"symbols": ["Ta", "Ta", "Ta", "Ta", "Ta", "Ta", "Ta", "Ta", "Ta", "Ta", "Ta", "Ta", "Ta", "Ta", "Ta", "Ta", "Ta", "Ta", "Ta", "Ta", "Ta", "Ta", "Ta", "Ta", "Ta", "Ta", "Ta", "Ta", "Ta", "Ta", "Ta", "Ta", "Ta", "Ta", "Ta", "Ta", "Ta", "Ta", "Ta", "Ta", "Ta", "Ta", "Ta", "Ta", "Ta", "Ta", "Ta", "Ta", "Ta", "Ta", "Ta", "Ta", "Ta", "Ta", "Ta", "Ta", "Ta", "Ta", "Ta", "Ta", "Ta", "Ta", "Ta", "Ta", "Ta", "Ta", "Ta", "Ta", "Ta", "Ta", "Ta", "Ta", "Ta", "Ta", "Ta", "Ta", "Ta", "Ta", "Ta", "Ta", "Ta", "Ta", "Ta", "Ta", "Ni"], "cell": [[9.9156, 0.0, 0.0], [0.0, 7.390652, 0.0], [-0.110173, -1.354953, 21.16825]], "positions": [[2.359221, 5.690433, 16.446396], [0.718667, 3.410892, 17.237334], [2.373143, 1.150825, 17.728873], [0.712855, -1.013826, 18.558816], [2.363678, 4.124866, 19.361734], [0.709231, 1.887288, 20.055214], [2.364474, -0.307031, 20.768684], [0.815521, 6.184309, 0.379475], [2.466041, 3.9926, 1.124162], [0.816847, 1.764507, 1.809091], [2.486003, 6.884837, 2.56987], [0.805368, 4.751918, 3.47054], [2.452344, 2.480824, 3.973265], [0.870107, 0.171428, 4.61889], [2.384438, 2.846747, 15.175627], [0.73436, 0.529137, 15.184178], [2.406588, 5.820666, 13.834116], [0.751143, 3.566302, 13.13183], [2.405565, 1.289686, 12.612181], [0.740649, 6.495471, 11.704798], [2.414873, 4.260692, 10.978171], [0.767644, 2.005519, 10.305561], [2.462994, -0.226002, 9.635028], [0.78631, 4.993853, 8.616146], [2.458315, 2.746604, 8.195396], [1.158173, 0.34628, 7.389672], [2.469612, 5.395626, 5.937333], [0.789132, 3.132703, 6.073168], [5.671282, 5.68982, 16.445236], [4.024817, 3.410078, 17.233753], [5.676409, 1.151385, 17.729343], [4.020541, -1.012687, 18.559047], [5.668848, 4.12501, 19.361593], [4.014852, 1.884353, 20.048347], [5.662385, -0.307325, 20.76771], [4.119358, 6.181286, 0.382447], [5.770321, 3.99285, 1.123414], [4.115938, 1.769144, 1.814926], [5.738689, 6.88323, 2.565094], [4.109099, 4.705104, 3.448503], [5.763909, 2.480481, 3.971297], [4.111476, 0.171743, 4.734433], [5.706968, 2.84647, 15.175461], [4.044536, 0.518095, 15.189241], [5.737319, 5.82152, 13.83316], [4.064565, 3.566048, 13.151743], [5.7241, 1.2893, 12.612483], [4.070534, 6.489112, 11.779293], [5.731635, 4.260333, 10.976229], [4.076187, 2.036219, 10.354748], [5.693902, -0.225263, 9.629078], [4.081974, 4.972235, 8.61733], [5.713007, 2.74784, 8.195604], [4.082549, 0.361669, 7.432871], [5.728053, 5.394568, 5.941107], [4.098553, 3.029143, 6.065146], [8.976038, 5.694086, 16.427488], [7.331688, 3.41228, 17.237356], [8.982596, 1.152626, 17.733661], [7.328164, -1.013039, 18.556668], [8.973808, 4.122702, 19.36246], [7.320076, 1.887319, 20.054955], [8.97132, -0.304603, 20.760516], [7.425255, 6.183502, 0.377988], [9.076168, 3.994436, 1.135234], [7.416255, 1.764191, 1.808458], [9.072924, 6.9189, 2.54943], [7.416736, 4.749931, 3.470529], [9.067748, 2.492633, 3.918452], [7.344741, 0.167788, 4.60832], [9.002281, 2.863926, 15.171788], [7.355188, 0.52713, 15.191887], [9.027556, 5.845937, 13.8017], [7.377502, 3.566334, 13.130651], [9.022561, 1.303165, 12.589104], [7.399171, 6.494716, 11.703037], [9.031262, 4.260629, 10.930641], [7.384282, 2.005513, 10.305104], [9.034426, -0.209019, 9.386413], [7.378977, 4.996626, 8.613367], [9.040824, 2.715246, 8.207885], [7.008368, 0.351557, 7.375213], [9.055637, 5.569915, 6.127821], [7.403951, 3.132994, 6.070395], [9.051608, 1.016348, 6.253572]]}}, {"cell": "Σ5(210) tilt boundary with one Ni", "site": "in place of one Ta, 0.1 Å from site 2, 12 neighbours at 2.62–3.33 Å and the next at 4.39", "energy_from_the_grain_eV": -0.785, "k_mesh": [3, 5, 2], "energy_eV": -831210.4742809988, "stress_GPa": [[1.8991, 0.0042, -0.1993], [0.0042, 1.8009, 0.2608], [-0.1993, 0.2608, 2.1981]], "total_site_moment_bohr_magnetons": 0.0, "start_made_by": "relaxation in the learned potential PET-OMat", "start_angstrom": {"symbols": ["Ta", "Ta", "Ta", "Ta", "Ta", "Ta", "Ta", "Ta", "Ta", "Ta", "Ta", "Ta", "Ta", "Ta", "Ta", "Ta", "Ta", "Ta", "Ta", "Ta", "Ta", "Ta", "Ta", "Ta", "Ta", "Ta", "Ta", "Ni", "Ta", "Ta", "Ta", "Ta", "Ta", "Ta", "Ta", "Ta", "Ta", "Ta", "Ta", "Ta", "Ta", "Ta", "Ta", "Ta", "Ta", "Ta", "Ta", "Ta", "Ta", "Ta", "Ta", "Ta", "Ta", "Ta", "Ta", "Ta", "Ta", "Ta", "Ta", "Ta", "Ta", "Ta", "Ta", "Ta", "Ta", "Ta", "Ta", "Ta", "Ta", "Ta", "Ta", "Ta", "Ta", "Ta", "Ta", "Ta", "Ta", "Ta", "Ta", "Ta", "Ta", "Ta", "Ta", "Ta"], "cell": [[9.9156, 0.0, 0.0], [0.0, 7.390652, 0.0], [-0.110173, -1.354953, 21.16825]], "positions": [[2.352549, 5.764582, 16.467212], [0.716392, 3.477358, 17.222843], [2.370534, 1.212237, 17.742988], [0.712504, -0.953963, 18.600287], [2.361364, 4.181606, 19.381035], [0.70924, 1.950742, 20.086997], [2.360819, -0.238887, 20.814831], [0.813803, 6.254955, 0.433685], [2.463437, 4.05037, 1.178075], [0.810759, 1.843656, 1.913692], [2.458259, 6.967715, 2.648707], [0.804747, 4.80123, 3.481918], [2.405746, 2.542731, 4.112453], [0.810077, 0.216571, 4.741773], [2.391887, 2.851674, 15.153066], [0.74144, 0.522456, 15.151611], [2.443278, 5.742256, 13.825532], [0.766957, 3.448992, 13.074429], [2.414289, 1.181915, 12.563207], [0.77151, 6.370821, 11.683656], [2.425433, 4.115835, 10.906102], [0.772504, 1.893064, 10.196251], [2.423139, -0.358162, 9.467463], [0.779469, 4.836511, 8.615532], [2.377614, 2.572993, 7.984571], [0.772396, 0.252751, 7.356707], [2.417562, 5.482497, 6.058898], [0.790077, 3.332512, 6.050443], [5.658772, 5.760991, 16.466166], [4.020607, 3.475814, 17.22245], [5.677151, 1.212262, 17.742123], [4.018773, -0.95284, 18.593168], [5.666483, 4.178587, 19.38254], [4.011886, 1.947246, 20.083136], [5.665177, -0.239644, 20.812147], [4.117673, 6.254354, 0.436951], [5.771063, 4.058344, 1.160157], [4.102727, 1.836329, 1.876206], [5.766047, 6.959959, 2.643582], [4.080665, 4.782145, 3.488764], [5.764548, 2.534392, 3.994677], [4.096431, 0.268784, 4.741204], [5.69922, 2.84652, 15.156965], [4.045613, 0.519865, 15.164114], [5.749281, 5.738034, 13.824542], [4.071181, 3.446954, 13.081451], [5.719274, 1.178308, 12.571096], [4.074693, 6.368806, 11.68371], [5.731546, 4.123884, 10.922791], [4.061588, 1.881491, 10.236349], [5.73196, -0.363381, 9.480471], [4.054348, 4.813507, 8.610964], [5.736774, 2.561903, 8.108039], [4.061531, 0.296334, 7.365976], [5.75139, 5.543946, 6.048526], [4.137305, 3.210059, 6.051037], [8.965073, 5.763213, 16.467188], [7.327877, 3.475531, 17.222526], [8.983826, 1.211667, 17.742709], [7.321785, -0.953357, 18.593577], [8.971242, 4.181252, 19.38116], [7.322114, 1.946897, 20.083412], [8.96987, -0.239236, 20.815252], [7.425943, 6.253904, 0.43726], [9.078567, 4.049875, 1.178288], [7.436775, 1.835763, 1.877928], [9.073831, 6.966821, 2.649856], [7.447952, 4.780379, 3.487892], [9.121072, 2.539325, 4.117224], [7.432317, 0.267498, 4.741432], [9.006603, 2.850536, 15.15349], [7.351681, 0.519187, 15.161824], [9.055785, 5.740639, 13.82585], [7.378668, 3.446083, 13.08108], [9.025448, 1.181298, 12.563722], [7.383549, 6.369354, 11.68467], [9.037267, 4.116675, 10.905916], [7.396475, 1.881775, 10.238902], [9.041081, -0.357145, 9.468336], [7.417861, 4.816765, 8.610201], [9.095738, 2.573242, 7.99264], [7.400481, 0.298705, 7.366551], [9.085018, 5.484229, 6.054937], [7.364035, 3.212377, 6.051316]]}, "relaxed_by_dft_angstrom": {"symbols": ["Ta", "Ta", "Ta", "Ta", "Ta", "Ta", "Ta", "Ta", "Ta", "Ta", "Ta", "Ta", "Ta", "Ta", "Ta", "Ta", "Ta", "Ta", "Ta", "Ta", "Ta", "Ta", "Ta", "Ta", "Ta", "Ta", "Ta", "Ni", "Ta", "Ta", "Ta", "Ta", "Ta", "Ta", "Ta", "Ta", "Ta", "Ta", "Ta", "Ta", "Ta", "Ta", "Ta", "Ta", "Ta", "Ta", "Ta", "Ta", "Ta", "Ta", "Ta", "Ta", "Ta", "Ta", "Ta", "Ta", "Ta", "Ta", "Ta", "Ta", "Ta", "Ta", "Ta", "Ta", "Ta", "Ta", "Ta", "Ta", "Ta", "Ta", "Ta", "Ta", "Ta", "Ta", "Ta", "Ta", "Ta", "Ta", "Ta", "Ta", "Ta", "Ta", "Ta", "Ta"], "cell": [[9.9156, 0.0, 0.0], [0.0, 7.390652, 0.0], [-0.110173, -1.354953, 21.16825]], "positions": [[2.367571, 5.760414, 16.474025], [0.723264, 3.475561, 17.216663], [2.376456, 1.215489, 17.743852], [0.718854, -0.952407, 18.595805], [2.367687, 4.182538, 19.377065], [0.713463, 1.957356, 20.086471], [2.366635, -0.235946, 20.811302], [0.818687, 6.264911, 0.433488], [2.466508, 4.05201, 1.177809], [0.815859, 1.835387, 1.898198], [2.460595, 6.976755, 2.653311], [0.807863, 4.805198, 3.448987], [2.407873, 2.565535, 4.075592], [0.818357, 0.250967, 4.757579], [2.391915, 2.83687, 15.148193], [0.740351, 0.503727, 15.154555], [2.42369, 5.723444, 13.83229], [0.758639, 3.434734, 13.066167], [2.415198, 1.168807, 12.566679], [0.763454, 6.369127, 11.70198], [2.416785, 4.115888, 10.897941], [0.767283, 1.880325, 10.212478], [2.421409, -0.353899, 9.494264], [0.775202, 4.834372, 8.622739], [2.368303, 2.570341, 8.012545], [0.763896, 0.224878, 7.381034], [2.397561, 5.46598, 6.017607], [0.790927, 3.27793, 6.045539], [5.675273, 5.764746, 16.485648], [4.028875, 3.476622, 17.219249], [5.681356, 1.214187, 17.742052], [4.022572, -0.952332, 18.597245], [5.672743, 4.179561, 19.382313], [4.015898, 1.95334, 20.085014], [5.670341, -0.235828, 20.814172], [4.118663, 6.257335, 0.446528], [5.775155, 4.063097, 1.166072], [4.124116, 1.83057, 1.874331], [5.770664, 6.973975, 2.651329], [4.090897, 4.79992, 3.478443], [5.766045, 2.553064, 4.023968], [4.097849, 0.304819, 4.75453], [5.699073, 2.831455, 15.154096], [4.045726, 0.5093, 15.148869], [5.723639, 5.716251, 13.842484], [4.062347, 3.430962, 13.075274], [5.715226, 1.171116, 12.567934], [4.069665, 6.35898, 11.693496], [5.724079, 4.122654, 10.91339], [4.074099, 1.877398, 10.232429], [5.727191, -0.359769, 9.488058], [4.052254, 4.820868, 8.607463], [5.732913, 2.568836, 8.080539], [4.05664, 0.309999, 7.371439], [5.749782, 5.53578, 6.031991], [4.079287, 3.230848, 6.051863], [8.982142, 5.762019, 16.474793], [7.333804, 3.476823, 17.219428], [8.985469, 1.215288, 17.743555], [7.330649, -0.952679, 18.598837], [8.977985, 4.182244, 19.377454], [7.327333, 1.952815, 20.084832], [8.973724, -0.235963, 20.812219], [7.434317, 6.257353, 0.446502], [9.08316, 4.051936, 1.178845], [7.424399, 1.83105, 1.876358], [9.080116, 6.977596, 2.65411], [7.442701, 4.799133, 3.478688], [9.126558, 2.566003, 4.079823], [7.445911, 0.305596, 4.754371], [9.00594, 2.838299, 15.147968], [7.352311, 0.509703, 15.142978], [9.02446, 5.722522, 13.833463], [7.369651, 3.430464, 13.074657], [9.017646, 1.168984, 12.566811], [7.372872, 6.359776, 11.69499], [9.031773, 4.116338, 10.89895], [7.374371, 1.877119, 10.234741], [9.032534, -0.354345, 9.495113], [7.411953, 4.822334, 8.607693], [9.094315, 2.569437, 8.017506], [7.394288, 0.310481, 7.37097], [9.102965, 5.466926, 6.01785], [7.419422, 3.231921, 6.050529]]}}, {"cell": "Σ5(210) tilt boundary with one Ni", "site": "in place of one Ta, 0.3 Å from site 4, 12 neighbours at 2.60–3.30 Å and the next at 4.09", "energy_from_the_grain_eV": -0.735, "k_mesh": [3, 5, 2], "energy_eV": -831210.4406995556, "stress_GPa": [[2.2766, 0.0009, -0.1513], [0.0009, 1.762, 0.2005], [-0.1513, 0.2005, 1.7992]], "total_site_moment_bohr_magnetons": 0.0, "start_made_by": "relaxation in the learned potential PET-OMat", "start_angstrom": {"symbols": ["Ta", "Ni", "Ta", "Ta", "Ta", "Ta", "Ta", "Ta", "Ta", "Ta", "Ta", "Ta", "Ta", "Ta", "Ta", "Ta", "Ta", "Ta", "Ta", "Ta", "Ta", "Ta", "Ta", "Ta", "Ta", "Ta", "Ta", "Ta", "Ta", "Ta", "Ta", "Ta", "Ta", "Ta", "Ta", "Ta", "Ta", "Ta", "Ta", "Ta", "Ta", "Ta", "Ta", "Ta", "Ta", "Ta", "Ta", "Ta", "Ta", "Ta", "Ta", "Ta", "Ta", "Ta", "Ta", "Ta", "Ta", "Ta", "Ta", "Ta", "Ta", "Ta", "Ta", "Ta", "Ta", "Ta", "Ta", "Ta", "Ta", "Ta", "Ta", "Ta", "Ta", "Ta", "Ta", "Ta", "Ta", "Ta", "Ta", "Ta", "Ta", "Ta", "Ta", "Ta"], "cell": [[9.9156, 0.0, 0.0], [0.0, 7.390652, 0.0], [-0.110173, -1.354953, 21.16825]], "positions": [[2.243445, 5.728065, 16.491323], [0.714365, 3.621842, 17.399714], [2.279041, 1.285016, 17.720528], [0.71051, -0.903701, 18.611435], [2.364106, 4.230701, 19.364761], [0.704386, 2.015955, 20.078011], [2.36592, -0.191958, 20.763481], [0.810678, 6.296543, 0.395044], [2.467395, 4.11034, 1.119836], [0.811089, 1.866307, 1.832954], [2.464247, 7.006182, 2.608401], [0.805746, 4.832677, 3.465283], [2.460172, 2.5653, 3.979534], [0.814622, 0.274997, 4.727861], [2.218331, 2.795609, 15.263059], [0.749255, 0.341628, 14.909283], [2.484278, 5.65657, 13.863987], [0.773124, 3.397713, 13.095216], [2.430046, 1.126243, 12.568135], [0.774562, 6.339489, 11.733727], [2.441724, 4.088873, 10.95551], [0.773301, 1.843877, 10.272401], [2.425956, -0.394584, 9.500338], [0.779195, 4.807505, 8.633646], [2.43244, 2.544727, 8.111701], [0.772422, 0.267438, 7.369872], [2.445907, 5.504073, 6.064448], [0.792429, 3.180915, 6.046384], [5.66141, 5.767658, 16.441954], [3.980941, 3.523798, 17.187664], [5.67117, 1.26581, 17.728429], [3.997796, -0.888512, 18.52698], [5.664218, 4.227392, 19.325053], [3.997619, 2.004658, 20.030012], [5.661691, -0.19325, 20.752517], [4.120178, 6.300223, 0.382927], [5.769562, 4.10605, 1.122768], [4.117012, 1.875823, 1.818677], [5.766153, 7.008763, 2.593091], [4.112289, 4.833624, 3.464457], [5.764524, 2.56505, 3.976836], [4.123494, 0.270326, 4.728625], [5.679956, 2.767835, 15.178872], [4.000658, 0.474864, 15.232228], [5.749946, 5.687949, 13.828256], [4.048247, 3.384662, 13.153761], [5.729002, 1.144249, 12.621594], [4.081156, 6.323474, 11.706666], [5.739093, 4.079249, 10.980803], [4.085836, 1.845867, 10.281077], [5.734789, -0.394376, 9.498214], [4.088306, 4.80484, 8.641094], [5.737599, 2.544228, 8.115775], [4.078091, 0.26761, 7.37048], [5.750581, 5.501602, 6.083204], [4.098527, 3.177912, 6.047447], [9.056149, 5.748369, 16.490555], [7.358624, 3.516164, 17.172849], [9.042156, 1.271331, 17.735387], [7.329079, -0.893767, 18.530447], [8.96796, 4.224668, 19.353504], [7.327642, 2.006626, 20.032531], [8.956877, -0.19378, 20.763271], [7.420422, 6.298156, 0.38299], [9.071788, 4.108824, 1.120171], [7.420458, 1.874229, 1.81927], [9.06889, 7.005725, 2.608487], [7.41494, 4.833541, 3.463941], [9.068344, 2.564806, 3.979977], [7.420895, 0.270247, 4.72908], [9.231421, 2.80524, 15.30748], [7.391407, 0.491972, 15.235017], [9.005941, 5.648738, 13.85793], [7.41089, 3.381434, 13.191996], [9.015591, 1.131971, 12.574352], [7.382031, 6.323704, 11.70938], [9.02218, 4.086986, 10.966148], [7.379893, 1.847829, 10.283919], [9.042352, -0.393772, 9.502384], [7.388672, 4.804462, 8.644516], [9.042104, 2.544854, 8.114229], [7.385406, 0.26786, 7.371232], [9.056116, 5.503909, 6.063525], [7.402655, 3.177196, 6.048467]]}, "relaxed_by_dft_angstrom": {"symbols": ["Ta", "Ni", "Ta", "Ta", "Ta", "Ta", "Ta", "Ta", "Ta", "Ta", "Ta", "Ta", "Ta", "Ta", "Ta", "Ta", "Ta", "Ta", "Ta", "Ta", "Ta", "Ta", "Ta", "Ta", "Ta", "Ta", "Ta", "Ta", "Ta", "Ta", "Ta", "Ta", "Ta", "Ta", "Ta", "Ta", "Ta", "Ta", "Ta", "Ta", "Ta", "Ta", "Ta", "Ta", "Ta", "Ta", "Ta", "Ta", "Ta", "Ta", "Ta", "Ta", "Ta", "Ta", "Ta", "Ta", "Ta", "Ta", "Ta", "Ta", "Ta", "Ta", "Ta", "Ta", "Ta", "Ta", "Ta", "Ta", "Ta", "Ta", "Ta", "Ta", "Ta", "Ta", "Ta", "Ta", "Ta", "Ta", "Ta", "Ta", "Ta", "Ta", "Ta", "Ta"], "cell": [[9.9156, 0.0, 0.0], [0.0, 7.390652, 0.0], [-0.110173, -1.354953, 21.16825]], "positions": [[2.216189, 5.659804, 16.489326], [0.709033, 3.564124, 17.495316], [2.289287, 1.250883, 17.742952], [0.713542, -0.943779, 18.607498], [2.370809, 4.222413, 19.388756], [0.707207, 2.008392, 20.091593], [2.367183, -0.211064, 20.754196], [0.81324, 6.295504, 0.422314], [2.471827, 4.09857, 1.117556], [0.811559, 1.859197, 1.82888], [2.465625, 7.006555, 2.622751], [0.805943, 4.841401, 3.458957], [2.456334, 2.579828, 3.97372], [0.81072, 0.299448, 4.73751], [2.180754, 2.835109, 15.307849], [0.742257, 0.399069, 14.906213], [2.451759, 5.688723, 13.850667], [0.769547, 3.39499, 13.066909], [2.430145, 1.146558, 12.572491], [0.772613, 6.350266, 11.709595], [2.452882, 4.107826, 10.95232], [0.774704, 1.862561, 10.271389], [2.434292, -0.38319, 9.501647], [0.781797, 4.817576, 8.630971], [2.436374, 2.551959, 8.110037], [0.775616, 0.272299, 7.378351], [2.445087, 5.51454, 6.05113], [0.793485, 3.190617, 6.046908], [5.666717, 5.72907, 16.422492], [3.994507, 3.488242, 17.197907], [5.670571, 1.22333, 17.723119], [3.997157, -0.925853, 18.522495], [5.662255, 4.212455, 19.320968], [4.00123, 1.983868, 20.01975], [5.663319, -0.20479, 20.745991], [4.12422, 6.291307, 0.391636], [5.770283, 4.08812, 1.121846], [4.119903, 1.865925, 1.816552], [5.767023, 6.998231, 2.605419], [4.111935, 4.831886, 3.460872], [5.763507, 2.572583, 3.973311], [4.111115, 0.290256, 4.7374], [5.699914, 2.766648, 15.167271], [3.994389, 0.49199, 15.197496], [5.733373, 5.69496, 13.825569], [4.038577, 3.408966, 13.161938], [5.726706, 1.167626, 12.619994], [4.078199, 6.337071, 11.708054], [5.734992, 4.096744, 10.976099], [4.085174, 1.861303, 10.28318], [5.73481, -0.375563, 9.505484], [4.089395, 4.812894, 8.631477], [5.739304, 2.549992, 8.112504], [4.088287, 0.265149, 7.376848], [5.751571, 5.511179, 6.032467], [4.098065, 3.185031, 6.042117], [9.074741, 5.672762, 16.489137], [7.349896, 3.478913, 17.201337], [9.050809, 1.242724, 17.748332], [7.335249, -0.926602, 18.529129], [8.962881, 4.219396, 19.384603], [7.327059, 1.983374, 20.022348], [8.961392, -0.212382, 20.75781], [7.418063, 6.290261, 0.390893], [9.069172, 4.098658, 1.11827], [7.419592, 1.865804, 1.817093], [9.067507, 7.006148, 2.622009], [7.415614, 4.831563, 3.459609], [9.070775, 2.57932, 3.974925], [7.423216, 0.290023, 4.737901], [9.235905, 2.850717, 15.331984], [7.408843, 0.496465, 15.204185], [9.025122, 5.689305, 13.843563], [7.415362, 3.411119, 13.171858], [9.014521, 1.150638, 12.570396], [7.381786, 6.337784, 11.705917], [9.013405, 4.108724, 10.952998], [7.381149, 1.861546, 10.284074], [9.03617, -0.382839, 9.50073], [7.389352, 4.813559, 8.631399], [9.042279, 2.553097, 8.110948], [7.381486, 0.265605, 7.376705], [9.057565, 5.514523, 6.049574], [7.404203, 3.184236, 6.042584]]}}], "run_times": ["r²SCAN equation of state in the DFT code (1 atoms): 13 s on 16 vCPUs (Intel Xeon).", "vibrations with the learned potential PET-OMat (128 atoms): 99 s on 16 vCPUs (AMD EPYC).", "search for sites, and vibrations, with the learned potential PET-OMat, 4 runs (80 to 128 atoms): 106 to 191 s each on 16 vCPUs (AMD EPYC).", "r²SCAN relaxation, 12 runs (80 to 128 atoms): 41 to 3,018 s each on 16 vCPUs (AMD EPYC, Intel Xeon).", "search for the boundary's structure with the learned potential PET-OMat, 3 runs (80 to 108 atoms): 35 to 61 s each on 16 vCPUs (AMD EPYC)."]}